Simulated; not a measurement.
{"material": "K in hcp Co at 800 K", "family": "solutes at the grain boundaries of liners, plugs and other chip metals", "design": {"metal": "hcp Co", "solute": "K", "kelvin": 800}, "subject": "A solute's segregation to high-angle grain boundaries of a metal", "method": "The DFT code: r²SCAN with PAW at 420 eV and Gaussian smearing of 0.2 eV, extrapolated to none, with spin where the host is Co, and a starting spin on solutes that may keep one. One solute lies in a crystal of 96 to 128 atoms, or at one of three high-angle boundaries in a periodic bicrystal of 80 to 112. The learned potential PET-OMat (or PET-MAD, for Ti, and for O and F in Co, Mo and W) picks up to four sites at each, and DFT relaxes them. The boundaries' widths, the harmonic vibrations and the thermal expansion come from such a potential. White and Coghlan's isotherm combines the sites. Each energy is corrected, from DFT's stress, for the strain that the cell would release if the grain could swell or the boundary widen. The boundary's stiffness is the potential's.", "check_against_measurements": {"summary": "No usable free energy of one solute was found measured in any of these metals, so the checks are on others. On fourteen pairs in Cu, Ni, Al, Pt and Nb, the change between two solutes was 0.28 eV off, against 0.46 for predicting no change, and on ten in Fe it was 0.55 against 0.35, mostly since P and S were 1.1 and 0.7 eV too strong, with nearly every large change in the right direction. The measured values were about 0.6 of ours, so the error grows with the strength. Four pairs in hcp metals were checked, which is too few for a verdict. Ca and Y in Mg (−0.37 and −0.25 eV) were near the −0.32 and −0.27 that we derived from single boundaries' profiles (Mouhib 2024, whose own value from the peak is about −0.16, and Robson 2016). Co and Cr in Zr were too strong by 1.2 and 0.5 eV, against tracer diffusion's −0.07 and 0 (Corvalán Moya 2007), and the cause is unchecked. In an as-grown Ru film, which needn't be at equilibrium, one impurity that segregates in our calculation wasn't enriched at the boundaries (Wang and co-workers). Nothing checks the deepest site or the added volume, and the clean boundaries' energies, which the reports print, failed a check against hot metals, by threefold in W and Mo.", "properties": {"free energy of segregation to the boundaries": {"bar": "unchecked", "least_change_taken_as_resolved": "0.7 eV"}}, "failed": {"a clean boundary's energy": "an error in a change of 0.60 in the logarithm, against a bar of 0.30 and 0.50 for predicting no change"}}, "limits": "Three ordered boundaries stand for a polycrystal's. The sites fill independently, so solutes neither attract nor repel one another, beyond their own images 5 to 10 Å away. Whether the solute would dissolve or precipitate isn't tested. A site is set aside if the boundary rebuilds around it and stays so without the solute. In the small cell one grain can slide about 1 Å towards a solute. Such sites are kept, and their number is rough. A solute with no preference comes out near −0.05 eV, since the sites that are counted can make several monolayers. The boundaries in Ti, hcp Co and Au include twins or other boundaries of low energy, since some that are more general rebuild in the potential. r²SCAN in the DFT code gives hcp Co a fault of −75 mJ/m², against a measured 27 (Korner 1983), and magnetises Pd, which is held nonmagnetic here. The causes are unchecked. A solute with spin starts from one state in each cell, and no lower one is sought. In test cells of non-magnetic metals, of which only Cu's had a grain boundary, other starts lowered none by more than 0.13 eV, except Co in Au (0.7 eV). At the twist boundaries of Ti and hcp Co, the k-mesh lacks some of the cell's symmetry along its long axis, which the DFT code may warn of. The effect wasn't measured.", "values": [{"property": "volume that one dissolved atom adds", "value": 14.211, "unit": "Å³"}, {"property": "free energy of segregation to the boundaries", "value": -1.589, "unit": "eV"}, {"property": "segregation energy at the deepest site that was calculated", "value": -1.469, "unit": "eV"}], "free_energy_of_segregation_eV_by_kelvin": {"400": -1.527, "500": -1.542, "600": -1.556, "700": -1.572, "800": -1.589, "900": -1.607}, "report": "Co is hcp here, with a = 2.471 Å, c = 4.017 Å and a bulk modulus of 233 GPa, and is ferromagnetic, with 1.88 µB an atom.\nIn the grain, K (in place of one Co, 12 neighbours at 2.61–2.63 Å and the next at 3.45) changes the volume by +14.21 Å³, or +134% of one Co atom's. The learned potential PET-OMat relaxed that cell, and r²SCAN relaxed it further.\nThe energy to move one K from the grain to each site, without vibrations, so that a negative one attracts it. The learned potential PET-OMat picked and first relaxed these sites, and r²SCAN in the DFT code relaxed them further wherever its forces asked for that. A site's number names a place in that clean boundary, and is the same for every solute in this metal. Its count can take in other sites that are nearly alike.\n  (11-22) twin, clean 0.46 J/m² at 0 K:\n    -1.47 eV, counted as 19.8 sites/nm² (in place of one Co, with the grains slid, 16 neighbours at 2.48–3.36 Å and the next at 3.75)\n    -1.22 eV, counted as 19.8 sites/nm² (in place of one Co, 0.4 Å from site 1, with like sites only 2.31 Å apart, 12 neighbours at 2.45–2.99 Å and the next at 3.26)\n    -0.99 eV, counted as 9.9 sites/nm² (in place of one Co, 0.2 Å from site 3, with like sites only 2.48 Å apart, 12 neighbours at 2.59–2.82 Å and the next at 3.25)\n    Sites set aside, since the metal stayed rebuilt in the potential once the solute was gone: 2.\n  (10-13) twin, clean 0.31 J/m² at 0 K:\n    -1.15 eV, counted as 5.3 sites/nm² (in place of one Co, 0.1 Å from site 4, with like sites only 2.47 Å apart, 12 neighbours at 2.58–2.81 Å and the next at 3.36)\n    -0.81 eV, counted as 5.3 sites/nm² (in place of one Co, 0.4 Å from site 1, with like sites only 2.33 Å apart, 11 neighbours at 2.39–2.85 Å and the next at 3.20)\n    -0.77 eV, counted as 5.3 sites/nm² (in place of one Co, 0.4 Å from site 1, with like sites only 2.33 Å apart, 11 neighbours at 2.38–2.86 Å and the next at 3.20)\n  Σ7(0001) twist, clean 0.39 J/m² at 0 K:\n    -1.12 eV, counted as 16.2 sites/nm² (in place of one Co, 0.4 Å from site 1, with like sites only 2.26 Å apart, 10 neighbours at 2.36–2.74 Å and the next at 3.16)\n    Sites set aside, since the metal stayed rebuilt in the potential once the solute was gone: 1.\nTo the three boundaries together, at 800 K and a quarter of a monolayer, the free energy of segregation is -1.59 eV. It would be -1.35 without the vibrations and thermal expansion, which are the learned potential's, on the structures that it relaxed.", "cells": [{"cell": "clean grain", "dft_version": "0.2.0", "k_mesh": [7, 7, 5], "energy_eV": -492626.2541884353, "stress_GPa": [[-0.0817, 0.0, -0.0], [0.0, -0.0817, -0.0], [-0.0, -0.0, -0.3744]], "total_site_moment_bohr_magnetons": 180.86, "start_made_by": "the ideal lattice", "start_angstrom": {"symbols": ["Co", "Co", "Co", "Co", "Co", "Co", "Co", "Co", "Co", "Co", "Co", "Co", "Co", "Co", "Co", "Co", "Co", "Co", "Co", "Co", "Co", "Co", "Co", "Co", "Co", "Co", "Co", "Co", "Co", "Co", "Co", "Co", "Co", "Co", "Co", "Co", "Co", "Co", "Co", "Co", "Co", "Co", "Co", "Co", "Co", "Co", "Co", "Co", "Co", "Co", "Co", "Co", "Co", "Co", "Co", "Co", "Co", "Co", "Co", "Co", "Co", "Co", "Co", "Co", "Co", "Co", "Co", "Co", "Co", "Co", "Co", "Co", "Co", "Co", "Co", "Co", "Co", "Co", "Co", "Co", "Co", "Co", "Co", "Co", "Co", "Co", "Co", "Co", "Co", "Co", "Co", "Co", "Co", "Co", "Co", "Co"], "cell": [[9.8848, 0.0, 0.0], [-4.9424, 8.560488, 0.0], [0.0, 0.0, 12.0507]], "positions": [[0.0, 0.0, 0.0], [0.0, 1.426748, 2.00845], [0.0, 0.0, 4.0169], [0.0, 1.426748, 6.02535], [0.0, 0.0, 8.0338], [0.0, 1.426748, 10.04225], [-1.2356, 2.140122, 0.0], [-1.2356, 3.56687, 2.00845], [-1.2356, 2.140122, 4.0169], [-1.2356, 3.56687, 6.02535], [-1.2356, 2.140122, 8.0338], [-1.2356, 3.56687, 10.04225], [-2.4712, 4.280244, 0.0], [-2.4712, 5.706992, 2.00845], [-2.4712, 4.280244, 4.0169], [-2.4712, 5.706992, 6.02535], [-2.4712, 4.280244, 8.0338], [-2.4712, 5.706992, 10.04225], [-3.7068, 6.420366, 0.0], [-3.7068, 7.847114, 2.00845], [-3.7068, 6.420366, 4.0169], [-3.7068, 7.847114, 6.02535], [-3.7068, 6.420366, 8.0338], [-3.7068, 7.847114, 10.04225], [2.4712, 0.0, 0.0], [2.4712, 1.426748, 2.00845], [2.4712, 0.0, 4.0169], [2.4712, 1.426748, 6.02535], [2.4712, 0.0, 8.0338], [2.4712, 1.426748, 10.04225], [1.2356, 2.140122, 0.0], [1.2356, 3.56687, 2.00845], [1.2356, 2.140122, 4.0169], [1.2356, 3.56687, 6.02535], [1.2356, 2.140122, 8.0338], [1.2356, 3.56687, 10.04225], [0.0, 4.280244, 0.0], [0.0, 5.706992, 2.00845], [0.0, 4.280244, 4.0169], [0.0, 5.706992, 6.02535], [0.0, 4.280244, 8.0338], [0.0, 5.706992, 10.04225], [-1.2356, 6.420366, 0.0], [-1.2356, 7.847114, 2.00845], [-1.2356, 6.420366, 4.0169], [-1.2356, 7.847114, 6.02535], [-1.2356, 6.420366, 8.0338], [-1.2356, 7.847114, 10.04225], [4.9424, 0.0, 0.0], [4.9424, 1.426748, 2.00845], [4.9424, 0.0, 4.0169], [4.9424, 1.426748, 6.02535], [4.9424, 0.0, 8.0338], [4.9424, 1.426748, 10.04225], [3.7068, 2.140122, 0.0], [3.7068, 3.56687, 2.00845], [3.7068, 2.140122, 4.0169], [3.7068, 3.56687, 6.02535], [3.7068, 2.140122, 8.0338], [3.7068, 3.56687, 10.04225], [2.4712, 4.280244, 0.0], [2.4712, 5.706992, 2.00845], [2.4712, 4.280244, 4.0169], [2.4712, 5.706992, 6.02535], [2.4712, 4.280244, 8.0338], [2.4712, 5.706992, 10.04225], [1.2356, 6.420366, 0.0], [1.2356, 7.847114, 2.00845], [1.2356, 6.420366, 4.0169], [1.2356, 7.847114, 6.02535], [1.2356, 6.420366, 8.0338], [1.2356, 7.847114, 10.04225], [7.4136, 0.0, 0.0], [7.4136, 1.426748, 2.00845], [7.4136, 0.0, 4.0169], [7.4136, 1.426748, 6.02535], [7.4136, 0.0, 8.0338], [7.4136, 1.426748, 10.04225], [6.178, 2.140122, 0.0], [6.178, 3.56687, 2.00845], [6.178, 2.140122, 4.0169], [6.178, 3.56687, 6.02535], [6.178, 2.140122, 8.0338], [6.178, 3.56687, 10.04225], [4.9424, 4.280244, 0.0], [4.9424, 5.706992, 2.00845], [4.9424, 4.280244, 4.0169], [4.9424, 5.706992, 6.02535], [4.9424, 4.280244, 8.0338], [4.9424, 5.706992, 10.04225], [3.7068, 6.420366, 0.0], [3.7068, 7.847114, 2.00845], [3.7068, 6.420366, 4.0169], [3.7068, 7.847114, 6.02535], [3.7068, 6.420366, 8.0338], [3.7068, 7.847114, 10.04225]]}, "relaxed_by_dft_angstrom": {"symbols": ["Co", "Co", "Co", "Co", "Co", "Co", "Co", "Co", "Co", "Co", "Co", "Co", "Co", "Co", "Co", "Co", "Co", "Co", "Co", "Co", "Co", "Co", "Co", "Co", "Co", "Co", "Co", "Co", "Co", "Co", "Co", "Co", "Co", "Co", "Co", "Co", "Co", "Co", "Co", "Co", "Co", "Co", "Co", "Co", "Co", "Co", "Co", "Co", "Co", "Co", "Co", "Co", "Co", "Co", "Co", "Co", "Co", "Co", "Co", "Co", "Co", "Co", "Co", "Co", "Co", "Co", "Co", "Co", "Co", "Co", "Co", "Co", "Co", "Co", "Co", "Co", "Co", "Co", "Co", "Co", "Co", "Co", "Co", "Co", "Co", "Co", "Co", "Co", "Co", "Co", "Co", "Co", "Co", "Co", "Co", "Co"], "cell": [[9.8848, 0.0, 0.0], [-4.9424, 8.560488, 0.0], [0.0, 0.0, 12.0507]], "positions": [[-0.0, 0.0, -0.0], [-0.0, 1.426748, 2.00845], [-0.0, 0.0, 4.0169], [-0.0, 1.426748, 6.02535], [-0.0, 0.0, 8.0338], [-0.0, 1.426748, 10.04225], [-1.2356, 2.140122, -0.0], [-1.2356, 3.56687, 2.00845], [-1.2356, 2.140122, 4.0169], [-1.2356, 3.56687, 6.02535], [-1.2356, 2.140122, 8.0338], [-1.2356, 3.56687, 10.04225], [-2.4712, 4.280244, -0.0], [-2.4712, 5.706992, 2.00845], [-2.4712, 4.280244, 4.0169], [-2.4712, 5.706992, 6.02535], [-2.4712, 4.280244, 8.0338], [-2.4712, 5.706992, 10.04225], [-3.7068, 6.420366, -0.0], [-3.7068, 7.847114, 2.00845], [-3.7068, 6.420366, 4.0169], [-3.7068, 7.847114, 6.02535], [-3.7068, 6.420366, 8.0338], [-3.7068, 7.847114, 10.04225], [2.4712, 0.0, -0.0], [2.4712, 1.426748, 2.00845], [2.4712, 0.0, 4.0169], [2.4712, 1.426748, 6.02535], [2.4712, 0.0, 8.0338], [2.4712, 1.426748, 10.04225], [1.2356, 2.140122, -0.0], [1.2356, 3.56687, 2.00845], [1.2356, 2.140122, 4.0169], [1.2356, 3.56687, 6.02535], [1.2356, 2.140122, 8.0338], [1.2356, 3.56687, 10.04225], [-0.0, 4.280244, -0.0], [-0.0, 5.706992, 2.00845], [-0.0, 4.280244, 4.0169], [-0.0, 5.706992, 6.02535], [-0.0, 4.280244, 8.0338], [-0.0, 5.706992, 10.04225], [-1.2356, 6.420366, -0.0], [-1.2356, 7.847114, 2.00845], [-1.2356, 6.420366, 4.0169], [-1.2356, 7.847114, 6.02535], [-1.2356, 6.420366, 8.0338], [-1.2356, 7.847114, 10.04225], [4.9424, 0.0, -0.0], [4.9424, 1.426748, 2.00845], [4.9424, 0.0, 4.0169], [4.9424, 1.426748, 6.02535], [4.9424, 0.0, 8.0338], [4.9424, 1.426748, 10.04225], [3.7068, 2.140122, -0.0], [3.7068, 3.56687, 2.00845], [3.7068, 2.140122, 4.0169], [3.7068, 3.56687, 6.02535], [3.7068, 2.140122, 8.0338], [3.7068, 3.56687, 10.04225], [2.4712, 4.280244, -0.0], [2.4712, 5.706992, 2.00845], [2.4712, 4.280244, 4.0169], [2.4712, 5.706992, 6.02535], [2.4712, 4.280244, 8.0338], [2.4712, 5.706992, 10.04225], [1.2356, 6.420366, -0.0], [1.2356, 7.847114, 2.00845], [1.2356, 6.420366, 4.0169], [1.2356, 7.847114, 6.02535], [1.2356, 6.420366, 8.0338], [1.2356, 7.847114, 10.04225], [7.4136, 0.0, -0.0], [7.4136, 1.426748, 2.00845], [7.4136, 0.0, 4.0169], [7.4136, 1.426748, 6.02535], [7.4136, 0.0, 8.0338], [7.4136, 1.426748, 10.04225], [6.178, 2.140122, -0.0], [6.178, 3.56687, 2.00845], [6.178, 2.140122, 4.0169], [6.178, 3.56687, 6.02535], [6.178, 2.140122, 8.0338], [6.178, 3.56687, 10.04225], [4.9424, 4.280244, -0.0], [4.9424, 5.706992, 2.00845], [4.9424, 4.280244, 4.0169], [4.9424, 5.706992, 6.02535], [4.9424, 4.280244, 8.0338], [4.9424, 5.706992, 10.04225], [3.7068, 6.420366, -0.0], [3.7068, 7.847114, 2.00845], [3.7068, 6.420366, 4.0169], [3.7068, 7.847114, 6.02535], [3.7068, 6.420366, 8.0338], [3.7068, 7.847114, 10.04225]]}}, {"cell": "grain with one K", "site": "in place of one Co, 12 neighbours at 2.61–2.63 Å and the next at 3.45", "energy_from_the_grain_eV": 0.0, "dft_version": "0.2.0", "k_mesh": [7, 7, 5], "energy_eV": -489030.4899541839, "stress_GPa": [[-3.3547, 0.0, -0.0], [0.0, -3.3547, -0.0], [-0.0, -0.0, -3.5532]], "total_site_moment_bohr_magnetons": 178.61, "start_made_by": "relaxation in the learned potential PET-OMat", "start_angstrom": {"symbols": ["K", "Co", "Co", "Co", "Co", "Co", "Co", "Co", "Co", "Co", "Co", "Co", "Co", "Co", "Co", "Co", "Co", "Co", "Co", "Co", "Co", "Co", "Co", "Co", "Co", "Co", "Co", "Co", "Co", "Co", "Co", "Co", "Co", "Co", "Co", "Co", "Co", "Co", "Co", "Co", "Co", "Co", "Co", "Co", "Co", "Co", "Co", "Co", "Co", "Co", "Co", "Co", "Co", "Co", "Co", "Co", "Co", "Co", "Co", "Co", "Co", "Co", "Co", "Co", "Co", "Co", "Co", "Co", "Co", "Co", "Co", "Co", "Co", "Co", "Co", "Co", "Co", "Co", "Co", "Co", "Co", "Co", "Co", "Co", "Co", "Co", "Co", "Co", "Co", "Co", "Co", "Co", "Co", "Co", "Co", "Co"], "cell": [[9.8848, 0.0, 0.0], [-4.9424, 8.560488, 0.0], [0.0, 0.0, 12.0507]], "positions": [[0.000944, 0.003896, 0.004883], [0.000944, 1.50071, 2.153925], [0.000944, 0.003896, 4.043396], [0.000944, 1.434819, 6.030233], [0.000944, 0.003896, 8.017071], [0.000944, 1.50071, 9.906541], [-1.286686, 2.258688, 0.004883], [-1.236004, 3.581898, 2.029639], [-1.249497, 2.152618, 4.047253], [-1.233538, 3.578302, 6.030233], [-1.249497, 2.152618, 8.013213], [-1.236004, 3.581898, 10.030827], [-2.462017, 4.288897, 0.004883], [-2.461289, 5.704154, 2.029639], [-2.472867, 4.282632, 4.029127], [-2.463171, 5.708089, 6.030233], [-2.472867, 4.282632, 8.03134], [-2.461289, 5.704154, 10.030827], [-3.632564, 6.321868, 0.004883], [-3.645177, 7.815977, 2.153925], [-3.705829, 6.407109, 4.047253], [-3.70224, 7.848923, 6.030233], [-3.705829, 6.407109, 8.013213], [-3.645177, 7.815977, 9.906541], [2.597466, -0.008379, 0.004883], [2.452258, 1.419163, 1.990368], [2.487012, 0.012449, 4.047253], [2.478874, 1.43453, 6.030233], [2.487012, 0.012449, 8.013213], [2.452258, 1.419163, 10.070098], [1.288574, 2.258688, 0.004883], [1.237893, 3.581898, 2.029639], [1.251385, 2.152618, 4.047253], [1.235426, 3.578302, 6.030233], [1.251385, 2.152618, 8.013213], [1.237893, 3.581898, 10.030827], [0.000944, 4.296358, 0.004883], [0.000944, 5.710888, 2.019503], [0.000944, 4.286207, 4.026771], [0.000944, 5.710888, 6.030233], [0.000944, 4.286207, 8.033695], [0.000944, 5.710888, 10.040963], [-1.224075, 6.418153, 0.004883], [-1.224341, 7.846612, 2.029639], [-1.232866, 6.423229, 4.026771], [-1.228689, 7.846274, 6.030233], [-1.232866, 6.423229, 8.033695], [-1.224341, 7.846612, 10.030827], [4.943344, -0.005617, 0.004883], [4.943344, 1.42867, 2.015452], [4.943344, 0.006912, 4.029127], [4.943344, 1.433771, 6.030233], [4.943344, 0.006912, 8.03134], [4.943344, 1.42867, 10.045014], [3.716333, 2.148977, 0.004883], [3.706034, 3.571753, 2.015452], [3.708452, 2.144427, 4.012379], [3.710452, 3.569203, 6.030233], [3.708452, 2.144427, 8.048087], [3.706034, 3.571753, 10.045014], [2.463905, 4.288897, 0.004883], [2.463178, 5.704154, 2.029639], [2.474756, 4.282632, 4.029127], [2.465059, 5.708089, 6.030233], [2.474756, 4.282632, 8.03134], [2.463178, 5.704154, 10.030827], [1.225963, 6.418153, 0.004883], [1.226229, 7.846612, 2.029639], [1.234754, 6.423229, 4.026771], [1.230577, 7.846274, 6.030233], [1.234754, 6.423229, 8.033695], [1.226229, 7.846612, 10.030827], [7.289222, -0.008379, 0.004883], [7.43443, 1.419163, 1.990368], [7.399676, 0.012449, 4.047253], [7.407814, 1.43453, 6.030233], [7.399676, 0.012449, 8.013213], [7.43443, 1.419163, 10.070098], [6.170355, 2.148977, 0.004883], [6.180654, 3.571753, 2.015452], [6.178236, 2.144427, 4.012379], [6.176237, 3.569203, 6.030233], [6.178236, 2.144427, 8.048087], [6.180654, 3.571753, 10.045014], [4.943344, 4.274223, 0.004883], [4.943344, 5.733851, 1.990368], [4.943344, 4.283323, 4.012379], [4.943344, 5.703117, 6.030233], [4.943344, 4.283323, 8.048087], [4.943344, 5.733851, 10.070098], [3.634452, 6.321868, 0.004883], [3.647065, 7.815977, 2.153925], [3.707717, 6.407109, 4.047253], [3.704128, 7.848923, 6.030233], [3.707717, 6.407109, 8.013213], [3.647065, 7.815977, 9.906541]]}, "relaxed_by_dft_angstrom": {"symbols": ["K", "Co", "Co", "Co", "Co", "Co", "Co", "Co", "Co", "Co", "Co", "Co", "Co", "Co", "Co", "Co", "Co", "Co", "Co", "Co", "Co", "Co", "Co", "Co", "Co", "Co", "Co", "Co", "Co", "Co", "Co", "Co", "Co", "Co", "Co", "Co", "Co", "Co", "Co", "Co", "Co", "Co", "Co", "Co", "Co", "Co", "Co", "Co", "Co", "Co", "Co", "Co", "Co", "Co", "Co", "Co", "Co", "Co", "Co", "Co", "Co", "Co", "Co", "Co", "Co", "Co", "Co", "Co", "Co", "Co", "Co", "Co", "Co", "Co", "Co", "Co", "Co", "Co", "Co", "Co", "Co", "Co", "Co", "Co", "Co", "Co", "Co", "Co", "Co", "Co", "Co", "Co", "Co", "Co", "Co", "Co"], "cell": [[9.8848, 0.0, 0.0], [-4.9424, 8.560488, 0.0], [0.0, 0.0, 12.0507]], "positions": [[0.000944, 0.003896, 0.004883], [0.000944, 1.50532, 2.162945], [0.000944, 0.003896, 4.059121], [0.000944, 1.44464, 6.030233], [0.000944, 0.003896, 8.001345], [0.000944, 1.50532, 9.897521], [-1.279669, 2.282239, 0.004883], [-1.238237, 3.591305, 2.03053], [-1.255333, 2.151517, 4.041184], [-1.23235, 3.5784, 6.030233], [-1.255333, 2.151517, 8.019282], [-1.238237, 3.591305, 10.029936], [-2.469588, 4.284526, 0.004883], [-2.454259, 5.697517, 2.03053], [-2.472896, 4.282616, 4.037026], [-2.462492, 5.709068, 6.030233], [-2.472896, 4.282616, 8.02344], [-2.454259, 5.697517, 10.029936], [-3.608659, 6.316169, 0.004883], [-3.641184, 7.813672, 2.162945], [-3.7097, 6.402605, 4.041184], [-3.693735, 7.844012, 6.030233], [-3.7097, 6.402605, 8.019282], [-3.641184, 7.813672, 9.897521], [2.614353, -0.026232, 0.004883], [2.448363, 1.416914, 1.976323], [2.488977, 0.018054, 4.041184], [2.480674, 1.435569, 6.030233], [2.488977, 0.018054, 8.019282], [2.448363, 1.416914, 10.084143], [1.281557, 2.282239, 0.004883], [1.240125, 3.591305, 2.03053], [1.257221, 2.151517, 4.041184], [1.234238, 3.5784, 6.030233], [1.257221, 2.151517, 8.019282], [1.240125, 3.591305, 10.029936], [0.000944, 4.317122, 0.004883], [0.000944, 5.710888, 2.039814], [0.000944, 4.283668, 4.039221], [0.000944, 5.710888, 6.030233], [0.000944, 4.283668, 8.021245], [0.000944, 5.710888, 10.020652], [-1.206093, 6.407771, 0.004883], [-1.215078, 7.843842, 2.03053], [-1.235065, 6.424498, 4.039221], [-1.229198, 7.845196, 6.030233], [-1.235065, 6.424498, 8.021245], [-1.215078, 7.843842, 10.029936], [4.943344, 0.003125, 0.004883], [4.943344, 1.430863, 2.015511], [4.943344, 0.006945, 4.037026], [4.943344, 1.432941, 6.030233], [4.943344, 0.006945, 8.02344], [4.943344, 1.430863, 10.044955], [3.73173, 2.157866, 0.004883], [3.707933, 3.570657, 2.015511], [3.711493, 2.146183, 4.01249], [3.709733, 3.569618, 6.030233], [3.711493, 2.146183, 8.047976], [3.707933, 3.570657, 10.044955], [2.471476, 4.284526, 0.004883], [2.456148, 5.697517, 2.03053], [2.474784, 4.282616, 4.037026], [2.46438, 5.709068, 6.030233], [2.474784, 4.282616, 8.02344], [2.456148, 5.697517, 10.029936], [1.207981, 6.407771, 0.004883], [1.216966, 7.843842, 2.03053], [1.236953, 6.424498, 4.039221], [1.231086, 7.845196, 6.030233], [1.236953, 6.424498, 8.021245], [1.216966, 7.843842, 10.029936], [7.272335, -0.026232, 0.004883], [7.438325, 1.416914, 1.976323], [7.397711, 0.018054, 4.041184], [7.406014, 1.435569, 6.030233], [7.397711, 0.018054, 8.019282], [7.438325, 1.416914, 10.084143], [6.154958, 2.157866, 0.004883], [6.178755, 3.570657, 2.015511], [6.175195, 2.146183, 4.01249], [6.176955, 3.569618, 6.030233], [6.175195, 2.146183, 8.047976], [6.178755, 3.570657, 10.044955], [4.943344, 4.256444, 0.004883], [4.943344, 5.738348, 1.976323], [4.943344, 4.279811, 4.01249], [4.943344, 5.701039, 6.030233], [4.943344, 4.279811, 8.047976], [4.943344, 5.738348, 10.084143], [3.610547, 6.316169, 0.004883], [3.643073, 7.813672, 2.162945], [3.711588, 6.402605, 4.041184], [3.695623, 7.844012, 6.030233], [3.711588, 6.402605, 8.019282], [3.643073, 7.813672, 9.897521]]}}, {"cell": "clean (11-22) twin boundary", "dft_version": "0.2.0", "k_mesh": [5, 5, 2], "energy_eV": -410519.5424346271, "stress_GPa": [[1.3604, -0.0, -0.0], [-0.0, 0.4799, -0.1752], [-0.0, -0.1752, 0.0908]], "total_site_moment_bohr_magnetons": 152.52, "start_made_by": "relaxation in the learned potential PET-OMat", "start_angstrom": {"symbols": ["Co", "Co", "Co", "Co", "Co", "Co", "Co", "Co", "Co", "Co", "Co", "Co", "Co", "Co", "Co", "Co", "Co", "Co", "Co", "Co", "Co", "Co", "Co", "Co", "Co", "Co", "Co", "Co", "Co", "Co", "Co", "Co", "Co", "Co", "Co", "Co", "Co", "Co", "Co", "Co", "Co", "Co", "Co", "Co", "Co", "Co", "Co", "Co", "Co", "Co", "Co", "Co", "Co", "Co", "Co", "Co", "Co", "Co", "Co", "Co", "Co", "Co", "Co", "Co", "Co", "Co", "Co", "Co", "Co", "Co", "Co", "Co", "Co", "Co", "Co", "Co", "Co", "Co", "Co", "Co"], "cell": [[4.280244, 4.716176, -0.0], [-4.280244, 4.716176, -0.0], [0.0, 0.786029, 21.322806]], "positions": [[0.723944, 2.575243, 16.57412], [1.429356, 4.933331, 16.57412], [-1.423323, 6.639956, 17.659697], [-0.703622, 8.998044, 17.659697], [-3.556902, 5.983425, 18.693677], [1.429957, 3.625337, 18.693677], [2.86173, 5.321001, 19.757704], [-0.70843, 7.679089, 19.757704], [0.722395, 4.665199, 20.803039], [-2.849339, 7.023287, 20.803039], [2.862517, 3.218918, 0.538792], [-0.709217, 5.577006, 0.538792], [0.721608, 2.563116, 1.584127], [-2.848552, 4.921204, 1.584127], [-1.41678, 6.616868, 2.648154], [3.570079, 4.25878, 2.648154], [0.716799, 1.244161, 3.682134], [1.4365, 3.602249, 3.682134], [-1.416178, 5.308874, 4.767712], [-0.710766, 7.666962, 4.767712], [3.580911, 5.60091, 15.579038], [-1.427612, 7.958998, 15.579038], [0.703545, 3.863299, 14.423604], [-2.830489, 6.221387, 14.423604], [-1.425213, 7.945922, 13.262714], [-0.701731, 5.587834, 13.262714], [0.724181, 2.568097, 12.275909], [1.429119, 4.926185, 12.275909], [-1.421159, 6.626844, 11.177672], [-0.705785, 8.984932, 11.177672], [0.718963, 1.257273, 10.164159], [1.434337, 3.615361, 10.164159], [-1.415941, 5.31602, 9.065922], [-0.711003, 7.674108, 9.065922], [0.714909, 4.65437, 8.079118], [1.438391, 2.296283, 8.079118], [2.843667, 4.020818, 6.918227], [-0.690367, 6.378906, 6.918227], [1.440789, 2.283207, 5.762793], [-3.567734, 4.641295, 5.762793], [0.723944, 7.291419, 16.57412], [-2.850888, 4.933331, 16.57412], [2.856921, 6.639956, 17.659697], [-0.703622, 4.281868, 17.659697], [0.723342, 5.983425, 18.693677], [1.429957, 8.341513, 18.693677], [-1.418514, 5.321001, 19.757704], [-0.70843, 2.962913, 19.757704], [0.722395, 9.381375, 20.803039], [1.430905, 7.023287, 20.803039], [-1.417727, 3.218918, 0.538792], [-0.709217, 0.86083, 0.538792], [0.721608, 7.279292, 1.584127], [1.431692, 4.921204, 1.584127], [-1.41678, 1.900692, 2.648154], [-0.710165, 4.25878, 2.648154], [0.716799, 5.960337, 3.682134], [-2.843743, 3.602249, 3.682134], [2.864065, 5.308874, 4.767712], [-0.710766, 2.950786, 4.767712], [-0.699333, 5.60091, 15.579038], [-1.427612, 3.242822, 15.579038], [0.703545, 8.579475, 14.423604], [1.449755, 6.221387, 14.423604], [-1.425213, 3.229747, 13.262714], [3.578513, 5.587834, 13.262714], [0.724181, 7.284273, 12.275909], [-2.851125, 4.926185, 12.275909], [2.859085, 6.626844, 11.177672], [-0.705785, 4.268756, 11.177672], [0.718963, 5.973449, 10.164159], [-2.845907, 3.615361, 10.164159], [2.864303, 5.31602, 9.065922], [-0.711003, 2.957932, 9.065922], [-3.565335, 4.65437, 8.079118], [1.438391, 7.012458, 8.079118], [-1.436577, 4.020818, 6.918227], [-0.690367, 1.66273, 6.918227], [1.440789, 6.999383, 5.762793], [0.71251, 4.641295, 5.762793]]}, "relaxed_by_dft_angstrom": {"symbols": ["Co", "Co", "Co", "Co", "Co", "Co", "Co", "Co", "Co", "Co", "Co", "Co", "Co", "Co", "Co", "Co", "Co", "Co", "Co", "Co", "Co", "Co", "Co", "Co", "Co", "Co", "Co", "Co", "Co", "Co", "Co", "Co", "Co", "Co", "Co", "Co", "Co", "Co", "Co", "Co", "Co", "Co", "Co", "Co", "Co", "Co", "Co", "Co", "Co", "Co", "Co", "Co", "Co", "Co", "Co", "Co", "Co", "Co", "Co", "Co", "Co", "Co", "Co", "Co", "Co", "Co", "Co", "Co", "Co", "Co", "Co", "Co", "Co", "Co", "Co", "Co", "Co", "Co", "Co", "Co"], "cell": [[4.280244, 4.716176, 0.0], [-4.280244, 4.716176, 0.0], [0.0, 0.786029, 21.322806]], "positions": [[0.732962, 2.529974, 16.562484], [1.420337, 4.888062, 16.562484], [-1.426936, 6.599823, 17.658093], [-0.700009, 8.957911, 17.658093], [-3.56011, 5.962594, 18.68955], [1.433165, 3.604506, 18.68955], [2.861705, 5.31477, 19.758347], [-0.708406, 7.672858, 19.758347], [0.724321, 4.660887, 20.80102], [-2.851266, 7.018975, 20.80102], [2.864443, 3.22323, 0.540811], [-0.711144, 5.581318, 0.540811], [0.721583, 2.569347, 1.583484], [-2.848528, 4.927435, 1.583484], [-1.419988, 6.637699, 2.652281], [3.573287, 4.279611, 2.652281], [0.713186, 1.284294, 3.683738], [1.440113, 3.642382, 3.683738], [-1.40716, 5.354143, 4.779347], [-0.719785, 7.712231, 4.779347], [3.563577, 5.572901, 15.574572], [-1.410278, 7.930989, 15.574572], [0.697778, 3.814383, 14.421093], [-2.824722, 6.172471, 14.421093], [-1.410593, 7.943969, 13.262418], [-0.716351, 5.585881, 13.262418], [0.733114, 2.537089, 12.284213], [1.420186, 4.895177, 12.284213], [-1.429402, 6.611504, 11.176826], [-0.697543, 8.969592, 11.176826], [0.71072, 1.272613, 10.165005], [1.442579, 3.630701, 10.165005], [-1.407008, 5.347028, 9.057618], [-0.719936, 7.705116, 9.057618], [0.729529, 4.656324, 8.079413], [1.423771, 2.298236, 8.079413], [2.8379, 4.069734, 6.920738], [-0.6846, 6.427822, 6.920738], [1.423455, 2.311216, 5.76726], [-3.5504, 4.669304, 5.76726], [0.732962, 7.24615, 16.562484], [-2.859907, 4.888062, 16.562484], [2.853308, 6.599823, 17.658093], [-0.700009, 4.241735, 17.658093], [0.720134, 5.962594, 18.68955], [1.433165, 8.320682, 18.68955], [-1.418539, 5.31477, 19.758347], [-0.708406, 2.956682, 19.758347], [0.724321, 9.377063, 20.80102], [1.428978, 7.018975, 20.80102], [-1.415801, 3.22323, 0.540811], [-0.711144, 0.865142, 0.540811], [0.721583, 7.285523, 1.583484], [1.431716, 4.927435, 1.583484], [-1.419988, 1.921523, 2.652281], [-0.706957, 4.279611, 2.652281], [0.713186, 6.00047, 3.683738], [-2.840131, 3.642382, 3.683738], [2.873084, 5.354143, 4.779347], [-0.719785, 2.996055, 4.779347], [-0.716667, 5.572901, 15.574572], [-1.410278, 3.214813, 15.574572], [0.697778, 8.530559, 14.421093], [1.455522, 6.172471, 14.421093], [-1.410593, 3.227793, 13.262418], [3.563893, 5.585881, 13.262418], [0.733114, 7.253265, 12.284213], [-2.860058, 4.895177, 12.284213], [2.850842, 6.611504, 11.176826], [-0.697543, 4.253416, 11.176826], [0.71072, 5.988789, 10.165005], [-2.837665, 3.630701, 10.165005], [2.873236, 5.347028, 9.057618], [-0.719936, 2.98894, 9.057618], [-3.550715, 4.656324, 8.079413], [1.423771, 7.014412, 8.079413], [-1.442344, 4.069734, 6.920738], [-0.6846, 1.711646, 6.920738], [1.423455, 7.027392, 5.76726], [0.729844, 4.669304, 5.76726]]}}, {"cell": "(11-22) twin boundary with one K", "site": "in place of one Co, with the grains slid, 16 neighbours at 2.48–3.36 Å and the next at 3.75", "energy_from_the_grain_eV": -1.469, "dft_version": "0.2.0", "k_mesh": [5, 5, 2], "energy_eV": -406925.0107813127, "stress_GPa": [[-2.0405, -0.1276, 0.4471], [-0.1276, -5.4046, -0.6237], [0.4471, -0.6237, -6.2943]], "total_site_moment_bohr_magnetons": 151.07, "start_made_by": "relaxation in the learned potential PET-OMat", "start_angstrom": {"symbols": ["Co", "Co", "Co", "Co", "Co", "Co", "Co", "Co", "Co", "Co", "Co", "Co", "Co", "Co", "Co", "Co", "Co", "Co", "Co", "Co", "Co", "Co", "Co", "Co", "Co", "Co", "Co", "Co", "Co", "Co", "Co", "Co", "Co", "Co", "Co", "Co", "Co", "Co", "Co", "Co", "Co", "Co", "Co", "Co", "Co", "Co", "Co", "Co", "Co", "Co", "Co", "Co", "Co", "Co", "Co", "Co", "Co", "Co", "Co", "Co", "Co", "Co", "Co", "Co", "Co", "Co", "Co", "Co", "Co", "Co", "Co", "Co", "K", "Co", "Co", "Co", "Co", "Co", "Co", "Co"], "cell": [[4.280244, 4.716176, 0.0], [-4.280244, 4.716176, 0.0], [0.0, 0.786029, 21.322806]], "positions": [[0.725455, 2.463479, 16.608404], [1.412852, 4.826158, 16.604309], [-1.4229, 6.502156, 17.700033], [-0.70078, 8.863624, 17.689081], [-3.552099, 5.85835, 18.712334], [1.445528, 3.505475, 18.70509], [2.879907, 5.196183, 19.768604], [-0.685315, 7.56072, 19.76173], [0.750655, 4.531089, 20.799195], [-2.819705, 6.895177, 20.791544], [2.901301, 3.081698, 0.522991], [-0.671386, 5.446961, 0.513896], [0.771289, 2.416657, 1.560862], [-2.799498, 4.776931, 1.548861], [-1.364947, 6.474021, 2.612525], [3.63606, 4.112379, 2.594906], [0.78403, 1.094677, 3.638084], [1.505001, 3.475784, 3.639477], [-1.310181, 5.171307, 4.723872], [-0.620398, 7.515492, 4.693788], [3.52218, 5.487922, 15.624243], [-1.403215, 7.836967, 15.630499], [0.671068, 3.889955, 14.49895], [-2.860016, 6.242671, 14.483575], [-1.469004, 8.232982, 13.366838], [-0.740763, 5.86451, 13.361818], [0.675869, 2.778121, 12.378471], [1.371503, 5.146601, 12.330449], [-1.500576, 6.890866, 11.330521], [-0.753346, 9.208944, 11.314648], [0.713742, 1.581272, 10.273908], [1.318889, 3.865613, 10.290449], [-1.469424, 5.64174, 9.264493], [-0.900241, 7.824408, 9.17368], [0.530358, 4.933505, 8.135546], [1.266447, 2.720796, 8.029034], [3.025729, 3.878468, 6.729589], [-0.852108, 6.284439, 6.893507], [1.511884, 2.142845, 5.664575], [-3.413386, 4.405147, 5.669957], [0.725982, 7.179881, 16.608868], [-2.86884, 4.826209, 16.602401], [2.858597, 6.501363, 17.69841], [-0.700771, 4.147282, 17.690776], [0.728115, 5.858928, 18.711741], [1.44605, 8.221629, 18.703971], [-1.40068, 5.197546, 19.769141], [-0.686119, 2.844261, 19.761802], [0.752709, 9.245522, 20.798536], [1.461754, 6.89249, 20.79029], [-1.379481, 3.080594, 0.523047], [-0.666382, 0.727365, 0.512083], [0.766446, 7.122448, 1.555483], [1.485394, 4.77686, 1.547243], [-1.360315, 1.750271, 2.591651], [-0.644651, 4.135639, 2.584889], [0.788151, 5.808063, 3.651515], [-2.762193, 3.448629, 3.617707], [2.94303, 5.157067, 4.683714], [-0.66123, 2.85447, 4.643276], [-0.75787, 5.48835, 15.630634], [-1.402648, 3.122059, 15.631928], [0.669222, 8.601935, 14.495139], [1.422567, 6.244392, 14.485696], [-1.46862, 3.511113, 13.364823], [3.53152, 5.859989, 13.347022], [0.685838, 7.503658, 12.354611], [-2.92445, 5.122755, 12.339903], [2.782162, 6.928554, 11.322673], [-0.771055, 4.529624, 11.307702], [0.609407, 6.285424, 10.26778], [-2.982029, 3.898729, 10.152626], [2.892213, 5.658982, 8.769052], [-0.822729, 3.392421, 9.196561], [-3.07918, 5.08305, 7.821069], [0.949264, 7.528188, 7.889573], [-1.292431, 3.831161, 6.85298], [-0.471279, 1.610431, 6.554436], [1.485724, 6.762932, 5.774895], [0.831347, 4.465966, 5.82507]]}, "relaxed_by_dft_angstrom": {"symbols": ["Co", "Co", "Co", "Co", "Co", "Co", "Co", "Co", "Co", "Co", "Co", "Co", "Co", "Co", "Co", "Co", "Co", "Co", "Co", "Co", "Co", "Co", "Co", "Co", "Co", "Co", "Co", "Co", "Co", "Co", "Co", "Co", "Co", "Co", "Co", "Co", "Co", "Co", "Co", "Co", "Co", "Co", "Co", "Co", "Co", "Co", "Co", "Co", "Co", "Co", "Co", "Co", "Co", "Co", "Co", "Co", "Co", "Co", "Co", "Co", "Co", "Co", "Co", "Co", "Co", "Co", "Co", "Co", "Co", "Co", "Co", "Co", "K", "Co", "Co", "Co", "Co", "Co", "Co", "Co"], "cell": [[4.280244, 4.716176, 0.0], [-4.280244, 4.716176, 0.0], [0.0, 0.786029, 21.322806]], "positions": [[0.703736, 2.259632, 16.662778], [1.42648, 4.632582, 16.660819], [-1.436217, 6.334885, 17.682745], [-0.706376, 8.708804, 17.679387], [-3.56891, 5.675539, 18.734293], [1.438411, 3.34547, 18.732341], [2.859032, 5.015051, 19.756214], [-0.692675, 7.404973, 19.755418], [0.724244, 4.368508, 20.801946], [-2.825461, 6.754675, 20.794449], [2.869755, 2.928132, 0.509726], [-0.67739, 5.329051, 0.504939], [0.745189, 2.271423, 1.555614], [-2.804337, 4.675401, 1.54312], [-1.387281, 6.348487, 2.603759], [3.635511, 4.003519, 2.568601], [0.763037, 0.956193, 3.647465], [1.489684, 3.37, 3.591391], [-1.323116, 5.049848, 4.687579], [-0.578488, 7.434776, 4.669431], [3.529748, 5.274772, 15.60181], [-1.417434, 7.616156, 15.595092], [0.737858, 3.660853, 14.606905], [-2.909416, 6.014713, 14.582891], [-1.397798, 8.801167, 13.483971], [-0.775245, 6.4106, 13.476422], [0.775719, 3.147487, 12.37938], [1.293858, 5.508207, 12.298662], [-1.362887, 7.338095, 11.403394], [-0.861977, 9.66232, 11.348093], [0.987296, 1.878347, 10.218581], [1.120257, 4.203458, 10.240476], [-1.246116, 5.928871, 9.207906], [-1.109085, 8.142063, 9.183175], [0.681244, 5.067225, 8.026099], [1.17324, 2.811789, 7.887731], [3.024118, 3.866921, 6.742625], [-0.865748, 6.217718, 6.818616], [1.570474, 2.092157, 5.598636], [-3.390912, 4.283118, 5.709844], [0.703976, 6.971526, 16.660334], [-2.858362, 4.632164, 16.657169], [2.845793, 6.33238, 17.688811], [-0.706748, 3.994179, 17.682956], [0.710035, 5.676656, 18.732877], [1.438054, 8.062126, 18.726936], [-1.421179, 5.020638, 19.759569], [-0.694024, 2.691146, 19.75719], [0.727293, 9.079172, 20.801449], [1.458112, 6.751388, 20.791194], [-1.405186, 2.932486, 0.51196], [-0.671887, 0.596643, 0.493942], [0.742748, 6.990191, 1.544112], [1.47741, 4.673254, 1.537724], [-1.379396, 1.614786, 2.562795], [-0.65189, 4.040873, 2.55876], [0.773733, 5.700853, 3.628816], [-2.775684, 3.347185, 3.61065], [2.900486, 5.010629, 4.61869], [-0.683603, 2.749598, 4.570946], [-0.750017, 5.267402, 15.604247], [-1.417541, 2.898482, 15.606681], [0.734938, 8.376863, 14.597077], [1.353873, 6.023886, 14.575009], [-1.412923, 4.078586, 13.492104], [3.481645, 6.439166, 13.489066], [0.810444, 7.86658, 12.347945], [-3.037386, 5.503629, 12.336734], [2.940161, 7.331294, 11.347031], [-0.898463, 4.96323, 11.365376], [0.755988, 6.612297, 10.242573], [-3.105787, 4.202569, 10.142949], [3.036173, 5.951903, 8.736089], [-0.958733, 3.690645, 9.174585], [-2.910342, 5.125307, 7.841447], [0.794394, 7.613504, 7.911755], [-1.22675, 3.714875, 6.805371], [-0.411728, 1.466068, 6.410666], [1.496146, 6.661227, 5.840516], [0.807204, 4.383949, 5.748633]]}}, {"cell": "(11-22) twin boundary with one K", "site": "in place of one Co, 0.4 Å from site 1, with like sites only 2.31 Å apart, 12 neighbours at 2.45–2.99 Å and the next at 3.26", "energy_from_the_grain_eV": -1.22, "dft_version": "0.2.0", "k_mesh": [5, 5, 2], "energy_eV": -406924.94622468745, "stress_GPa": [[-3.1899, -0.2121, 0.1907], [-0.2121, -3.653, -0.1815], [0.1907, -0.1815, -4.4886]], "total_site_moment_bohr_magnetons": 150.25, "start_made_by": "relaxation in the learned potential PET-OMat", "start_angstrom": {"symbols": ["Co", "Co", "Co", "Co", "Co", "Co", "Co", "Co", "Co", "Co", "Co", "Co", "Co", "Co", "Co", "Co", "Co", "Co", "Co", "Co", "Co", "Co", "Co", "Co", "Co", "Co", "Co", "Co", "Co", "Co", "Co", "Co", "Co", "Co", "Co", "Co", "Co", "Co", "Co", "Co", "Co", "Co", "Co", "Co", "Co", "Co", "Co", "Co", "Co", "Co", "Co", "Co", "Co", "Co", "Co", "Co", "Co", "Co", "Co", "Co", "Co", "Co", "Co", "Co", "Co", "Co", "Co", "Co", "Co", "Co", "Co", "Co", "Co", "Co", "Co", "Co", "Co", "Co", "Co", "K"], "cell": [[4.280244, 4.716176, 0.0], [-4.280244, 4.716176, 0.0], [0.0, 0.786029, 21.322806]], "positions": [[0.740264, 2.507968, 16.567972], [1.432933, 4.868135, 16.567211], [-1.416712, 6.567983, 17.657648], [-0.686368, 8.926824, 17.654872], [-3.549907, 5.928912, 18.673913], [1.449466, 3.571497, 18.672456], [2.87412, 5.275745, 19.733273], [-0.689663, 7.635012, 19.734381], [0.739337, 4.620585, 20.761837], [-2.831251, 6.976249, 20.760618], [2.878397, 3.175108, 0.493999], [-0.692175, 5.530459, 0.494715], [0.736878, 2.515481, 1.513915], [-2.825621, 4.873367, 1.525859], [-1.39526, 6.580762, 2.587672], [3.586293, 4.21996, 2.587082], [0.728091, 1.235602, 3.606291], [1.470774, 3.531952, 3.556926], [-1.468287, 5.267731, 4.668468], [-0.753334, 7.619056, 4.764339], [3.566485, 5.544896, 15.592539], [-1.39876, 7.900181, 15.592966], [0.700044, 3.837552, 14.453983], [-2.816726, 6.192955, 14.448512], [-1.417461, 8.024477, 13.301193], [-0.707404, 5.660698, 13.297029], [0.726074, 2.60326, 12.344111], [1.419945, 4.965951, 12.340198], [-1.439597, 6.681906, 11.251354], [-0.70005, 9.054606, 11.234615], [0.688577, 1.359195, 10.22166], [1.444883, 3.685422, 10.264248], [-1.439218, 5.444547, 9.14679], [-0.718321, 7.78332, 9.164605], [0.685794, 4.747932, 8.357105], [1.403445, 2.412079, 8.132871], [3.059502, 4.058588, 7.064158], [-0.761869, 6.504432, 7.034896], [1.453404, 2.057708, 5.784427], [-3.616166, 4.630213, 5.709612], [0.739979, 7.22559, 16.568924], [-2.84686, 4.86742, 16.567271], [2.863283, 6.568668, 17.657325], [-0.686071, 4.210269, 17.654418], [0.730718, 5.929689, 18.674051], [1.449762, 8.288029, 18.673233], [-1.405589, 5.276057, 19.733131], [-0.689891, 2.91912, 19.733836], [0.738393, 9.337598, 20.760661], [1.449654, 6.978057, 20.762477], [-1.397686, 3.181313, 0.493199], [-0.69132, 0.812984, 0.49281], [0.736164, 7.234329, 1.516497], [1.44774, 4.875167, 1.526205], [-1.412796, 1.877901, 2.56169], [-0.676538, 4.232603, 2.60958], [0.72953, 6.004988, 3.569623], [-2.852935, 3.594323, 3.600955], [2.954609, 5.327415, 4.641018], [-0.745244, 2.864165, 4.655972], [-0.713308, 5.544991, 15.591768], [-1.398554, 3.184426, 15.5911], [0.699934, 8.557494, 14.450883], [1.459228, 6.199331, 14.450547], [-1.418617, 3.311332, 13.296258], [3.569442, 5.666265, 13.301007], [0.728714, 7.333993, 12.335755], [-2.86077, 4.963758, 12.320563], [2.842008, 6.694924, 11.230094], [-0.698611, 4.318714, 11.222347], [0.710393, 6.084367, 10.258116], [-2.848143, 3.713754, 10.204596], [2.85436, 5.430834, 9.103803], [-0.766077, 3.040383, 9.08134], [-3.552021, 4.800056, 8.125712], [1.364548, 7.076889, 8.096174], [-1.605122, 4.169786, 7.034932], [-0.730493, 1.771116, 6.906491], [1.455686, 7.189857, 5.747899], [0.834981, 4.596024, 5.942412]]}, "relaxed_by_dft_angstrom": {"symbols": ["Co", "Co", "Co", "Co", "Co", "Co", "Co", "Co", "Co", "Co", "Co", "Co", "Co", "Co", "Co", "Co", "Co", "Co", "Co", "Co", "Co", "Co", "Co", "Co", "Co", "Co", "Co", "Co", "Co", "Co", "Co", "Co", "Co", "Co", "Co", "Co", "Co", "Co", "Co", "Co", "Co", "Co", "Co", "Co", "Co", "Co", "Co", "Co", "Co", "Co", "Co", "Co", "Co", "Co", "Co", "Co", "Co", "Co", "Co", "Co", "Co", "Co", "Co", "Co", "Co", "Co", "Co", "Co", "Co", "Co", "Co", "Co", "Co", "Co", "Co", "Co", "Co", "Co", "Co", "K"], "cell": [[4.280244, 4.716176, 0.0], [-4.280244, 4.716176, 0.0], [0.0, 0.786029, 21.322806]], "positions": [[0.744487, 2.461288, 16.567687], [1.446483, 4.825646, 16.56558], [-1.414007, 6.531533, 17.656439], [-0.672616, 8.884027, 17.650551], [-3.548644, 5.90346, 18.675518], [1.462309, 3.540556, 18.671574], [2.876349, 5.24771, 19.724572], [-0.67657, 7.604823, 19.731045], [0.742061, 4.60368, 20.756233], [-2.816644, 6.947022, 20.754452], [2.878494, 3.170304, 0.487615], [-0.682419, 5.497985, 0.475264], [0.742327, 2.52942, 1.507677], [-2.82026, 4.869522, 1.521754], [-1.389942, 6.582554, 2.564955], [3.575688, 4.214647, 2.594979], [0.753266, 1.228501, 3.573468], [1.451526, 3.509044, 3.562319], [-1.448846, 5.191431, 4.665249], [-0.767466, 7.541853, 4.725155], [3.575663, 5.470098, 15.602633], [-1.390917, 7.825568, 15.601311], [0.70998, 3.82448, 14.473159], [-2.804832, 6.1779, 14.454541], [-1.405914, 8.121019, 13.324384], [-0.699471, 5.737226, 13.305229], [0.725228, 2.662626, 12.353655], [1.4135, 5.015072, 12.35485], [-1.438533, 6.750529, 11.285517], [-0.704763, 9.116713, 11.260117], [0.635461, 1.436035, 10.226573], [1.462228, 3.715638, 10.289218], [-1.498079, 5.522518, 9.22293], [-0.703917, 7.828796, 9.202555], [0.540583, 4.827015, 8.48218], [1.415504, 2.509503, 8.173938], [3.235853, 3.967997, 7.031361], [-0.894527, 6.40787, 7.039334], [1.417484, 2.01311, 5.775412], [-3.615489, 4.616566, 5.639941], [0.742681, 7.185998, 16.569265], [-2.831273, 4.823186, 16.570704], [2.863985, 6.533263, 17.654742], [-0.671407, 4.164278, 17.64561], [0.731196, 5.90157, 18.67477], [1.462188, 8.255521, 18.67351], [-1.404083, 5.246179, 19.720568], [-0.675505, 2.889874, 19.730001], [0.740312, 9.319156, 20.752977], [1.464187, 6.94601, 20.751958], [-1.403303, 3.165857, 0.48226], [-0.678765, 0.784548, 0.480393], [0.727069, 7.23193, 1.499658], [1.45814, 4.884744, 1.519851], [-1.39149, 1.889149, 2.550299], [-0.673984, 4.228765, 2.594915], [0.754785, 5.971927, 3.579605], [-2.865244, 3.557674, 3.554187], [2.956247, 5.326923, 4.620348], [-0.733786, 2.864177, 4.666126], [-0.706095, 5.473336, 15.596125], [-1.390188, 3.104715, 15.589174], [0.712027, 8.561664, 14.462912], [1.455315, 6.200161, 14.461528], [-1.408667, 3.424942, 13.303774], [3.561575, 5.768288, 13.323777], [0.738842, 7.414963, 12.346238], [-2.865714, 5.035726, 12.301173], [2.842275, 6.755019, 11.230065], [-0.696752, 4.36452, 11.194535], [0.73131, 6.177643, 10.29471], [-2.859529, 3.780137, 10.188888], [2.819559, 5.419632, 9.051894], [-0.81108, 3.013083, 9.041142], [-3.516612, 4.970831, 8.072813], [1.289194, 7.113905, 8.081842], [-1.617745, 4.133937, 7.017649], [-0.782813, 1.759312, 6.907285], [1.427942, 7.179973, 5.707406], [0.917624, 4.578482, 6.06939]]}}, {"cell": "(11-22) twin boundary with one K", "site": "in place of one Co, 0.2 Å from site 3, with like sites only 2.48 Å apart, 12 neighbours at 2.59–2.82 Å and the next at 3.25", "energy_from_the_grain_eV": -0.99, "dft_version": "0.2.0", "k_mesh": [5, 5, 2], "energy_eV": -406924.71920281777, "stress_GPa": [[-3.0667, -0.2245, -0.0078], [-0.2245, -3.0976, 0.0379], [-0.0078, 0.0379, -4.4545]], "total_site_moment_bohr_magnetons": 149.9, "start_made_by": "relaxation in the learned potential PET-OMat", "start_angstrom": {"symbols": ["Co", "Co", "Co", "Co", "Co", "Co", "Co", "Co", "Co", "Co", "Co", "Co", "Co", "Co", "Co", "Co", "Co", "Co", "Co", "Co", "Co", "Co", "Co", "Co", "Co", "Co", "Co", "Co", "Co", "Co", "Co", "Co", "Co", "Co", "Co", "Co", "Co", "Co", "Co", "Co", "Co", "Co", "Co", "Co", "Co", "Co", "Co", "Co", "Co", "Co", "Co", "Co", "Co", "Co", "Co", "Co", "Co", "Co", "Co", "Co", "Co", "Co", "Co", "K", "Co", "Co", "Co", "Co", "Co", "Co", "Co", "Co", "Co", "Co", "Co", "Co", "Co", "Co", "Co", "Co"], "cell": [[4.280244, 4.716176, 0.0], [-4.280244, 4.716176, 0.0], [0.0, 0.786029, 21.322806]], "positions": [[0.773, 2.540494, 16.651718], [1.426816, 4.826381, 16.749876], [-1.422776, 6.609762, 17.734573], [-0.703297, 8.970235, 17.732072], [-3.567832, 5.971085, 18.756758], [1.436163, 3.60291, 18.779949], [2.856312, 5.330106, 19.80969], [-0.706124, 7.683101, 19.817981], [0.714938, 4.665317, 20.852674], [-2.852842, 7.020014, 20.854994], [2.855105, 3.230174, 0.574792], [-0.712474, 5.588056, 0.578991], [0.712287, 2.573616, 1.609674], [-2.8496, 4.931897, 1.609945], [-1.429159, 6.642235, 2.667343], [3.570928, 4.283978, 2.666285], [0.703315, 1.287179, 3.687533], [1.438495, 3.64645, 3.686051], [-1.415235, 5.357521, 4.77329], [-0.722307, 7.717392, 4.772636], [3.742527, 5.566245, 15.672096], [-1.378069, 7.950082, 15.595549], [0.542806, 3.455897, 14.4273], [-2.710956, 6.106736, 14.424817], [-1.378933, 7.969641, 13.254643], [-0.775031, 5.585219, 13.167048], [0.774763, 2.551698, 12.207008], [1.427694, 4.837761, 12.108844], [-1.424448, 6.626626, 11.111902], [-0.699587, 8.985909, 11.113876], [0.702631, 1.285784, 10.109907], [1.446173, 3.63224, 10.085009], [-1.410026, 5.365034, 9.00966], [-0.718828, 7.720497, 9.007885], [0.72183, 4.664292, 8.038709], [1.42079, 2.301118, 8.034227], [2.828594, 4.078036, 6.896822], [-0.686079, 6.435373, 6.891121], [1.421593, 2.313432, 5.745089], [-3.557983, 4.670425, 5.749672], [0.697952, 7.311323, 16.716899], [-2.835077, 4.889386, 16.652934], [2.848144, 6.603817, 17.674181], [-0.68897, 4.240571, 17.755112], [0.72102, 5.977897, 18.76864], [1.440704, 8.331387, 18.773267], [-1.422976, 5.328303, 19.817441], [-0.713814, 2.95536, 19.8115], [0.715871, 9.384895, 20.850237], [1.427821, 7.024029, 20.855662], [-1.423819, 3.228589, 0.57568], [-0.713091, 0.870074, 0.577313], [0.712021, 7.291884, 1.609831], [1.429932, 4.93204, 1.610169], [-1.429135, 1.92602, 2.66688], [-0.709189, 4.283675, 2.666554], [0.703338, 6.004041, 3.686736], [-2.841582, 3.646524, 3.68669], [2.865446, 5.357219, 4.77341], [-0.722274, 3.000549, 4.772779], [-0.77898, 5.56544, 15.681326], [-1.390128, 3.305443, 15.675211], [0.718903, 8.594795, 14.425829], [1.543914, 5.985447, 14.428745], [-1.390801, 3.32534, 13.173258], [3.74236, 5.585691, 13.175196], [0.698098, 7.322568, 12.142932], [-2.833155, 4.900808, 12.203296], [2.845536, 6.62115, 11.173031], [-0.684906, 4.256764, 11.091053], [0.712995, 6.008352, 10.097098], [-2.82913, 3.645243, 10.091574], [2.86838, 5.367207, 9.017154], [-0.725073, 2.992432, 9.014055], [-3.558164, 4.669814, 8.041796], [1.419606, 7.024198, 8.033747], [-1.450183, 4.076635, 6.895233], [-0.687341, 1.71751, 6.892802], [1.421786, 7.028883, 5.744244], [0.72183, 4.671027, 5.747495]]}, "relaxed_by_dft_angstrom": {"symbols": ["Co", "Co", "Co", "Co", "Co", "Co", "Co", "Co", "Co", "Co", "Co", "Co", "Co", "Co", "Co", "Co", "Co", "Co", "Co", "Co", "Co", "Co", "Co", "Co", "Co", "Co", "Co", "Co", "Co", "Co", "Co", "Co", "Co", "Co", "Co", "Co", "Co", "Co", "Co", "Co", "Co", "Co", "Co", "Co", "Co", "Co", "Co", "Co", "Co", "Co", "Co", "Co", "Co", "Co", "Co", "Co", "Co", "Co", "Co", "Co", "Co", "Co", "Co", "K", "Co", "Co", "Co", "Co", "Co", "Co", "Co", "Co", "Co", "Co", "Co", "Co", "Co", "Co", "Co", "Co"], "cell": [[4.280244, 4.716176, 0.0], [-4.280244, 4.716176, 0.0], [0.0, 0.786029, 21.322806]], "positions": [[0.783168, 2.544146, 16.681747], [1.436276, 4.821427, 16.789707], [-1.411145, 6.599504, 17.750345], [-0.702016, 8.954637, 17.747868], [-3.574195, 5.959576, 18.75889], [1.440151, 3.581525, 18.80808], [2.851709, 5.328564, 19.81321], [-0.706906, 7.666997, 19.828077], [0.704985, 4.662149, 20.860302], [-2.855564, 7.006783, 20.867516], [2.841494, 3.227815, 0.579322], [-0.715201, 5.588706, 0.591842], [0.699385, 2.575498, 1.614424], [-2.853006, 4.931198, 1.615903], [-1.444852, 6.642624, 2.670624], [3.567438, 4.279051, 2.666854], [0.687271, 1.293521, 3.689637], [1.433245, 3.652901, 3.688927], [-1.429484, 5.366292, 4.774144], [-0.728674, 7.726812, 4.774383], [3.800802, 5.573024, 15.657445], [-1.374127, 7.962271, 15.603732], [0.604283, 3.424201, 14.437203], [-2.656115, 6.082113, 14.429536], [-1.379955, 7.997257, 13.241835], [-0.739431, 5.593647, 13.13911], [0.783607, 2.575111, 12.181335], [1.432676, 4.852691, 12.065989], [-1.416432, 6.628664, 11.084842], [-0.701447, 8.979751, 11.097538], [0.693957, 1.282839, 10.111189], [1.445853, 3.621143, 10.055298], [-1.414148, 5.361767, 8.98932], [-0.7277, 7.713654, 8.991611], [0.712092, 4.658045, 8.029981], [1.414236, 2.280452, 8.02429], [2.811551, 4.085901, 6.890501], [-0.689117, 6.444846, 6.879446], [1.415119, 2.326463, 5.736682], [-3.571694, 4.68136, 5.748633], [0.693311, 7.321067, 16.744248], [-2.827243, 4.883392, 16.680382], [2.845599, 6.599877, 17.662145], [-0.698699, 4.223475, 17.784533], [0.720715, 5.960851, 18.779576], [1.441932, 8.309207, 18.787876], [-1.429288, 5.323163, 19.831692], [-0.713152, 2.93827, 19.828262], [0.70212, 9.383121, 20.857581], [1.425103, 7.016113, 20.869725], [-1.435526, 3.226808, 0.579797], [-0.717045, 0.863742, 0.58911], [0.699531, 7.296879, 1.614641], [1.425588, 4.930255, 1.614701], [-1.445232, 1.926131, 2.668476], [-0.713446, 4.2783, 2.668133], [0.687036, 6.011271, 3.685892], [-2.846646, 3.655498, 3.690904], [2.853168, 5.363562, 4.7721], [-0.728885, 3.009511, 4.775868], [-0.740386, 5.542307, 15.689965], [-1.39129, 3.328157, 15.673332], [0.752579, 8.606309, 14.426442], [1.559458, 5.99166, 14.426582], [-1.382526, 3.371918, 13.188747], [3.801247, 5.603161, 13.195658], [0.694929, 7.354662, 12.117205], [-2.827785, 4.910216, 12.177249], [2.839884, 6.626806, 11.191841], [-0.698467, 4.246173, 11.058961], [0.709577, 6.001634, 10.085056], [-2.83049, 3.630861, 10.073742], [2.859039, 5.371561, 9.014143], [-0.726216, 2.980066, 8.991453], [-3.576917, 4.667727, 8.041961], [1.411709, 7.016614, 8.019147], [-1.467873, 4.084778, 6.889495], [-0.695096, 1.71958, 6.882535], [1.418106, 7.03799, 5.730406], [0.706531, 4.684676, 5.738115]]}}, {"cell": "clean (10-13) twin boundary", "dft_version": "0.2.0", "k_mesh": [5, 4, 2], "energy_eV": -492624.10364061885, "stress_GPa": [[1.2645, -0.041, 0.0491], [-0.041, -0.2056, 0.6245], [0.0491, 0.6245, -1.3736]], "total_site_moment_bohr_magnetons": 182.85, "start_made_by": "relaxation in the learned potential PET-OMat", "start_angstrom": {"symbols": ["Co", "Co", "Co", "Co", "Co", "Co", "Co", "Co", "Co", "Co", "Co", "Co", "Co", "Co", "Co", "Co", "Co", "Co", "Co", "Co", "Co", "Co", "Co", "Co", "Co", "Co", "Co", "Co", "Co", "Co", "Co", "Co", "Co", "Co", "Co", "Co", "Co", "Co", "Co", "Co", "Co", "Co", "Co", "Co", "Co", "Co", "Co", "Co", "Co", "Co", "Co", "Co", "Co", "Co", "Co", "Co", "Co", "Co", "Co", "Co", "Co", "Co", "Co", "Co", "Co", "Co", "Co", "Co", "Co", "Co", "Co", "Co", "Co", "Co", "Co", "Co", "Co", "Co", "Co", "Co", "Co", "Co", "Co", "Co", "Co", "Co", "Co", "Co", "Co", "Co", "Co", "Co", "Co", "Co", "Co", "Co"], "cell": [[7.4136, -0.0, -0.0], [-1.2356, 7.573413, -0.0], [-1.215007, 3.408036, 18.323157]], "positions": [[-0.071308, 6.622977, 14.481164], [2.400143, 10.134631, 14.23582], [1.165683, 8.470798, 15.61734], [-0.070311, 4.372035, 15.399248], [2.402095, 10.296046, 16.721732], [1.16606, 6.199172, 16.549107], [-0.068477, 4.54036, 17.865821], [-0.068237, 8.03134, 17.679883], [2.383431, 2.960263, 0.669732], [2.383671, 6.451243, 0.483794], [1.149134, 4.792431, 1.800508], [-0.086902, 0.695556, 1.627882], [2.385504, 6.619567, 2.950367], [1.149511, 2.520805, 2.732275], [-0.084949, 0.856972, 4.113794], [2.386501, 4.368625, 3.86845], [3.635179, 8.303129, 13.210129], [1.162331, 4.779273, 13.293184], [-0.075213, 2.949952, 12.064503], [-0.074289, 6.498415, 12.054003], [1.15883, 4.775444, 10.830948], [1.159183, 8.288173, 10.879035], [2.392717, 6.615387, 9.615849], [1.15929, 2.550564, 9.904503], [1.155904, 8.441039, 8.445111], [-0.077523, 4.376215, 8.733765], [1.156011, 2.70343, 7.470579], [1.156364, 6.216159, 7.518666], [2.389483, 4.493188, 6.295611], [2.390407, 8.041651, 6.285111], [1.152863, 6.21233, 5.05643], [1.151215, 2.688474, 5.139485], [2.399892, 6.622977, 14.481164], [4.871343, 10.134631, 14.23582], [3.636883, 8.470798, 15.61734], [2.400889, 4.372035, 15.399248], [4.873295, 10.296046, 16.721732], [3.63726, 6.199172, 16.549107], [2.402723, 4.54036, 17.865821], [2.402963, 8.03134, 17.679883], [4.854631, 2.960263, 0.669732], [4.854871, 6.451243, 0.483794], [3.620334, 4.792431, 1.800508], [2.384298, 0.695556, 1.627882], [4.856704, 6.619567, 2.950367], [3.620711, 2.520805, 2.732275], [2.386251, 0.856972, 4.113794], [4.857701, 4.368625, 3.86845], [-1.307221, 8.303129, 13.210129], [3.633531, 4.779273, 13.293184], [2.395987, 2.949952, 12.064503], [2.396911, 6.498415, 12.054003], [3.63003, 4.775444, 10.830948], [3.630383, 8.288173, 10.879035], [4.863917, 6.615387, 9.615849], [3.63049, 2.550564, 9.904503], [3.627104, 8.441039, 8.445111], [2.393677, 4.376215, 8.733765], [3.627211, 2.70343, 7.470579], [3.627564, 6.216159, 7.518666], [4.860683, 4.493188, 6.295611], [4.861607, 8.041651, 6.285111], [3.624063, 6.21233, 5.05643], [3.622415, 2.688474, 5.139485], [4.871092, 6.622977, 14.481164], [-0.071057, 10.134631, 14.23582], [-1.305517, 8.470798, 15.61734], [4.872089, 4.372035, 15.399248], [-0.069105, 10.296046, 16.721732], [-1.30514, 6.199172, 16.549107], [4.873923, 4.54036, 17.865821], [4.874163, 8.03134, 17.679883], [-0.087769, 2.960263, 0.669732], [-0.087529, 6.451243, 0.483794], [6.091534, 4.792431, 1.800508], [4.855498, 0.695556, 1.627882], [-0.085696, 6.619567, 2.950367], [6.091911, 2.520805, 2.732275], [4.857451, 0.856972, 4.113794], [-0.084699, 4.368625, 3.86845], [1.163979, 8.303129, 13.210129], [6.104731, 4.779273, 13.293184], [4.867187, 2.949952, 12.064503], [4.868111, 6.498415, 12.054003], [6.10123, 4.775444, 10.830948], [-1.312017, 8.288173, 10.879035], [-0.078483, 6.615387, 9.615849], [6.10169, 2.550564, 9.904503], [-1.315296, 8.441039, 8.445111], [4.864877, 4.376215, 8.733765], [6.098411, 2.70343, 7.470579], [6.098764, 6.216159, 7.518666], [-0.081717, 4.493188, 6.295611], [-0.080793, 8.041651, 6.285111], [6.095263, 6.21233, 5.05643], [6.093615, 2.688474, 5.139485]]}, "relaxed_by_dft_angstrom": {"symbols": ["Co", "Co", "Co", "Co", "Co", "Co", "Co", "Co", "Co", "Co", "Co", "Co", "Co", "Co", "Co", "Co", "Co", "Co", "Co", "Co", "Co", "Co", "Co", "Co", "Co", "Co", "Co", "Co", "Co", "Co", "Co", "Co", "Co", "Co", "Co", "Co", "Co", "Co", "Co", "Co", "Co", "Co", "Co", "Co", "Co", "Co", "Co", "Co", "Co", "Co", "Co", "Co", "Co", "Co", "Co", "Co", "Co", "Co", "Co", "Co", "Co", "Co", "Co", "Co", "Co", "Co", "Co", "Co", "Co", "Co", "Co", "Co", "Co", "Co", "Co", "Co", "Co", "Co", "Co", "Co", "Co", "Co", "Co", "Co", "Co", "Co", "Co", "Co", "Co", "Co", "Co", "Co", "Co", "Co", "Co", "Co"], "cell": [[7.4136, 0.0, 0.0], [-1.2356, 7.573413, 0.0], [-1.215007, 3.408036, 18.323157]], "positions": [[-0.06932, 6.64885, 14.47396], [2.400984, 10.188951, 14.239893], [1.166637, 8.493924, 15.610114], [-0.069882, 4.396785, 15.414468], [2.402877, 10.306472, 16.720107], [1.166482, 6.215333, 16.553379], [-0.067511, 4.54457, 17.866509], [-0.068581, 8.035026, 17.674411], [2.383775, 2.956576, 0.675203], [2.382705, 6.447033, 0.483105], [1.148712, 4.776269, 1.796236], [-0.087683, 0.68513, 1.629508], [2.385076, 6.594818, 2.935146], [1.148557, 2.497679, 2.739501], [-0.08579, 0.802652, 4.109722], [2.384514, 4.342753, 3.875654], [3.637808, 8.35349, 13.205769], [1.164238, 4.825351, 13.292336], [-0.073833, 2.960245, 12.063854], [-0.073758, 6.544958, 12.053278], [1.159217, 4.806254, 10.841246], [1.15712, 8.32475, 10.874947], [2.392562, 6.612077, 9.636264], [1.158405, 2.586865, 9.895426], [1.156789, 8.404738, 8.454189], [-0.077368, 4.379525, 8.713351], [1.158074, 2.666853, 7.474667], [1.155977, 6.185349, 7.508368], [2.388952, 4.446644, 6.296336], [2.389027, 8.031358, 6.285761], [1.150956, 6.166251, 5.057279], [1.148586, 2.638112, 5.143846], [2.40188, 6.64885, 14.47396], [4.872184, 10.188951, 14.239893], [3.637837, 8.493924, 15.610114], [2.401318, 4.396785, 15.414468], [4.874077, 10.306472, 16.720107], [3.637682, 6.215333, 16.553379], [2.403689, 4.54457, 17.866509], [2.402619, 8.035026, 17.674411], [4.854975, 2.956576, 0.675203], [4.853905, 6.447033, 0.483105], [3.619912, 4.776269, 1.796236], [2.383517, 0.68513, 1.629508], [4.856276, 6.594818, 2.935146], [3.619757, 2.497679, 2.739501], [2.38541, 0.802652, 4.109722], [4.855714, 4.342753, 3.875654], [-1.304592, 8.35349, 13.205769], [3.635438, 4.825351, 13.292336], [2.397367, 2.960245, 12.063854], [2.397442, 6.544958, 12.053278], [3.630417, 4.806254, 10.841246], [3.62832, 8.32475, 10.874947], [4.863762, 6.612077, 9.636264], [3.629605, 2.586865, 9.895426], [3.627989, 8.404738, 8.454189], [2.393832, 4.379525, 8.713351], [3.629274, 2.666853, 7.474667], [3.627177, 6.185349, 7.508368], [4.860152, 4.446644, 6.296336], [4.860227, 8.031358, 6.285761], [3.622156, 6.166251, 5.057279], [3.619786, 2.638112, 5.143846], [4.87308, 6.64885, 14.47396], [-0.070216, 10.188951, 14.239893], [-1.304563, 8.493924, 15.610114], [4.872518, 4.396785, 15.414468], [-0.068323, 10.306472, 16.720107], [-1.304718, 6.215333, 16.553379], [4.874889, 4.54457, 17.866509], [4.873819, 8.035026, 17.674411], [-0.087425, 2.956576, 0.675203], [-0.088495, 6.447033, 0.483105], [6.091112, 4.776269, 1.796236], [4.854717, 0.68513, 1.629508], [-0.086124, 6.594818, 2.935146], [6.090957, 2.497679, 2.739501], [4.85661, 0.802652, 4.109722], [-0.086686, 4.342753, 3.875654], [1.166608, 8.35349, 13.205769], [6.106638, 4.825351, 13.292336], [4.868567, 2.960245, 12.063854], [4.868642, 6.544958, 12.053278], [6.101617, 4.806254, 10.841246], [-1.31408, 8.32475, 10.874947], [-0.078638, 6.612077, 9.636264], [6.100805, 2.586865, 9.895426], [-1.314411, 8.404738, 8.454189], [4.865032, 4.379525, 8.713351], [6.100474, 2.666853, 7.474667], [6.098377, 6.185349, 7.508368], [-0.082248, 4.446644, 6.296336], [-0.082173, 8.031358, 6.285761], [6.093356, 6.166251, 5.057279], [6.090986, 2.638112, 5.143846]]}}, {"cell": "(10-13) twin boundary with one K", "site": "in place of one Co, 0.1 Å from site 4, with like sites only 2.47 Å apart, 12 neighbours at 2.58–2.81 Å and the next at 3.36", "energy_from_the_grain_eV": -1.146, "dft_version": "0.2.0", "k_mesh": [5, 4, 2], "energy_eV": -489029.47794339096, "stress_GPa": [[-2.4038, -0.0017, 0.021], [-0.0017, -2.5544, 0.6694], [0.021, 0.6694, -5.1907]], "total_site_moment_bohr_magnetons": 180.04, "start_made_by": "relaxation in the learned potential PET-OMat", "start_angstrom": {"symbols": ["Co", "Co", "Co", "Co", "Co", "Co", "Co", "Co", "Co", "Co", "Co", "Co", "Co", "Co", "Co", "Co", "Co", "Co", "Co", "Co", "Co", "Co", "Co", "Co", "Co", "Co", "Co", "Co", "Co", "K", "Co", "Co", "Co", "Co", "Co", "Co", "Co", "Co", "Co", "Co", "Co", "Co", "Co", "Co", "Co", "Co", "Co", "Co", "Co", "Co", "Co", "Co", "Co", "Co", "Co", "Co", "Co", "Co", "Co", "Co", "Co", "Co", "Co", "Co", "Co", "Co", "Co", "Co", "Co", "Co", "Co", "Co", "Co", "Co", "Co", "Co", "Co", "Co", "Co", "Co", "Co", "Co", "Co", "Co", "Co", "Co", "Co", "Co", "Co", "Co", "Co", "Co", "Co", "Co", "Co", "Co"], "cell": [[7.4136, 0.0, 0.0], [-1.2356, 7.573413, 0.0], [-1.215007, 3.408036, 18.323157]], "positions": [[-0.067332, 6.660236, 14.488399], [2.403832, 10.200626, 14.258112], [1.169298, 8.503999, 15.625017], [-0.066945, 4.405829, 15.420518], [2.403885, 10.315912, 16.721261], [1.167643, 6.22325, 16.550724], [-0.069649, 4.551915, 17.849553], [-0.068833, 8.041965, 17.664396], [2.380045, 2.965081, 0.652248], [2.382611, 6.449997, 0.46851], [1.145831, 4.78556, 1.768741], [-0.084021, 0.689074, 1.606572], [2.384911, 6.603608, 2.932794], [1.135929, 2.511591, 2.706981], [-0.083127, 0.781768, 4.089181], [2.36096, 4.355104, 3.828228], [3.640968, 8.360043, 13.252467], [1.165901, 4.836301, 13.314639], [-0.071928, 2.969671, 12.096925], [-0.074617, 6.551714, 12.084885], [1.157531, 4.821062, 10.876598], [1.147559, 8.335162, 10.947286], [2.392187, 6.634737, 9.650963], [1.144941, 2.604015, 9.93584], [1.111035, 8.456345, 8.642345], [-0.081309, 4.356286, 8.733711], [1.180264, 2.640375, 7.477285], [1.095203, 6.101579, 7.587802], [2.380754, 4.478037, 6.300333], [2.394266, 8.170881, 6.292866], [1.088922, 6.080007, 4.984978], [1.169022, 2.605637, 5.144646], [2.404986, 6.654702, 14.49128], [4.875516, 10.19764, 14.255409], [3.638713, 8.503814, 15.625288], [2.403013, 4.403882, 15.419745], [4.876459, 10.314179, 16.714573], [3.641162, 6.222448, 16.55036], [2.404347, 4.556699, 17.845606], [2.404084, 8.039392, 17.668069], [4.859472, 2.965493, 0.650452], [4.859353, 6.448049, 0.461306], [3.618811, 4.790144, 1.769103], [2.381629, 0.683189, 1.575846], [4.865667, 6.59383, 2.893712], [3.621485, 2.504451, 2.683849], [2.339286, 0.835471, 3.933238], [4.883681, 4.352797, 3.829856], [-1.300111, 8.365733, 13.215266], [3.637651, 4.837229, 13.314747], [2.395515, 2.975891, 12.098254], [2.397074, 6.552397, 12.079298], [3.629629, 4.828663, 10.87778], [3.629301, 8.337403, 10.951929], [4.869594, 6.618301, 9.681883], [3.629813, 2.60187, 9.960188], [3.672951, 8.457773, 8.643147], [2.369378, 4.399327, 8.771912], [3.62073, 2.820872, 7.609208], [3.68327, 6.092018, 7.59027], [4.87705, 4.406837, 6.298842], [4.973613, 7.976129, 6.286566], [3.678103, 6.071364, 4.983077], [3.610261, 2.793486, 5.018445], [4.878544, 6.659599, 14.489267], [-0.068048, 10.197786, 14.255828], [-1.301923, 8.5042, 15.611419], [4.874533, 4.405453, 15.42097], [-0.066737, 10.315027, 16.718551], [-1.301666, 6.224566, 16.54871], [4.881444, 4.551629, 17.850422], [4.878004, 8.039719, 17.66127], [-0.085167, 2.960524, 0.649652], [-0.090282, 6.450434, 0.460884], [6.095994, 4.77405, 1.763569], [4.857037, 0.683915, 1.572964], [-0.095591, 6.57999, 2.898589], [6.10417, 2.501712, 2.701989], [4.899441, 0.835542, 3.932229], [-0.091218, 4.316561, 3.859919], [1.173969, 8.361673, 13.249992], [6.109574, 4.8356, 13.317294], [4.871084, 2.976065, 12.099409], [4.873207, 6.551928, 12.084859], [6.105432, 4.810875, 10.881113], [-1.312139, 8.328057, 10.892424], [-0.086247, 6.600462, 9.678073], [6.113863, 2.593636, 9.939839], [-1.30985, 8.384588, 8.470514], [4.895299, 4.394017, 8.767086], [6.086121, 2.627766, 7.481455], [6.100974, 6.144069, 7.537425], [-0.088222, 4.404256, 6.297127], [-0.194284, 7.989515, 6.283023], [6.094806, 6.124973, 5.033595], [6.075389, 2.593947, 5.137496]]}, "relaxed_by_dft_angstrom": {"symbols": ["Co", "Co", "Co", "Co", "Co", "Co", "Co", "Co", "Co", "Co", "Co", "Co", "Co", "Co", "Co", "Co", "Co", "Co", "Co", "Co", "Co", "Co", "Co", "Co", "Co", "Co", "Co", "Co", "Co", "K", "Co", "Co", "Co", "Co", "Co", "Co", "Co", "Co", "Co", "Co", "Co", "Co", "Co", "Co", "Co", "Co", "Co", "Co", "Co", "Co", "Co", "Co", "Co", "Co", "Co", "Co", "Co", "Co", "Co", "Co", "Co", "Co", "Co", "Co", "Co", "Co", "Co", "Co", "Co", "Co", "Co", "Co", "Co", "Co", "Co", "Co", "Co", "Co", "Co", "Co", "Co", "Co", "Co", "Co", "Co", "Co", "Co", "Co", "Co", "Co", "Co", "Co", "Co", "Co", "Co", "Co"], "cell": [[7.4136, 0.0, 0.0], [-1.2356, 7.573413, 0.0], [-1.215007, 3.408036, 18.323157]], "positions": [[-0.066101, 6.659255, 14.487294], [2.403864, 10.196548, 14.265973], [1.171067, 8.506868, 15.620026], [-0.065766, 4.4035, 15.419829], [2.404135, 10.315964, 16.720903], [1.168145, 6.215652, 16.554249], [-0.068688, 4.553948, 17.842533], [-0.069591, 8.036582, 17.665476], [2.377015, 2.970104, 0.645299], [2.383084, 6.440961, 0.467297], [1.149268, 4.793014, 1.758543], [-0.084279, 0.684183, 1.613102], [2.388671, 6.610135, 2.950041], [1.135786, 2.505866, 2.704872], [-0.081254, 0.798377, 4.071458], [2.355312, 4.338485, 3.813786], [3.640483, 8.349687, 13.272196], [1.164856, 4.827213, 13.30555], [-0.070214, 2.958807, 12.099342], [-0.077598, 6.546496, 12.091271], [1.16119, 4.817479, 10.882491], [1.146641, 8.328429, 10.960862], [2.39538, 6.649535, 9.620084], [1.1431, 2.601575, 9.934974], [1.101239, 8.486465, 8.663285], [-0.085442, 4.350577, 8.737768], [1.180124, 2.654545, 7.474429], [1.063133, 6.113967, 7.583913], [2.373265, 4.536883, 6.300647], [2.402812, 8.174916, 6.304064], [1.064102, 6.087895, 4.981592], [1.171095, 2.618947, 5.142857], [2.405187, 6.647379, 14.484947], [4.878127, 10.192004, 14.258191], [3.637411, 8.507055, 15.621386], [2.403228, 4.399131, 15.420559], [4.877605, 10.318639, 16.704396], [3.640342, 6.213907, 16.553908], [2.404211, 4.56363, 17.834232], [2.404045, 8.027556, 17.675331], [4.862234, 2.969198, 0.640741], [4.861915, 6.441788, 0.458883], [3.61673, 4.796805, 1.770018], [2.383704, 0.66589, 1.580517], [4.867342, 6.588654, 2.888018], [3.623568, 2.488874, 2.672772], [2.334531, 0.85334, 3.930344], [4.896031, 4.340041, 3.82273], [-1.297926, 8.360354, 13.215068], [3.640026, 4.825445, 13.303978], [2.395541, 2.971934, 12.099445], [2.396709, 6.53926, 12.074857], [3.624963, 4.830813, 10.87542], [3.626263, 8.332734, 10.971789], [4.862435, 6.614652, 9.684045], [3.628224, 2.597253, 9.976375], [3.676592, 8.490494, 8.668079], [2.360373, 4.396943, 8.788786], [3.608317, 2.848942, 7.640157], [3.709527, 6.100337, 7.587656], [4.886573, 4.412462, 6.297947], [4.979333, 7.960494, 6.28949], [3.701577, 6.07574, 4.982898], [3.60321, 2.816021, 4.989553], [4.879127, 6.656298, 14.486813], [-0.069381, 10.192005, 14.261907], [-1.301441, 8.505618, 15.601221], [4.873212, 4.40293, 15.421482], [-0.065307, 10.315698, 16.715107], [-1.301421, 6.215922, 16.554009], [4.881412, 4.55332, 17.844306], [4.879825, 8.03492, 17.659538], [-0.084778, 2.963975, 0.633766], [-0.091721, 6.449951, 0.453686], [6.096176, 4.780861, 1.746129], [4.855558, 0.665787, 1.575379], [-0.099474, 6.570743, 2.892018], [6.10666, 2.492052, 2.702398], [4.902739, 0.853761, 3.9291], [-0.095058, 4.304788, 3.853833], [1.178244, 8.354458, 13.26441], [6.11216, 4.826641, 13.31299], [4.871089, 2.971888, 12.105144], [4.877676, 6.541533, 12.090455], [6.10262, 4.806842, 10.895582], [-1.314652, 8.318379, 10.883662], [-0.086629, 6.591113, 9.678524], [6.112283, 2.589806, 9.940045], [-1.309404, 8.40093, 8.478012], [4.904575, 4.38917, 8.776753], [6.087855, 2.630774, 7.482238], [6.100131, 6.149891, 7.526126], [-0.095824, 4.405012, 6.292327], [-0.190703, 7.980735, 6.28868], [6.095572, 6.138543, 5.049763], [6.080831, 2.595997, 5.136337]]}}, {"cell": "(10-13) twin boundary with one K", "site": "in place of one Co, 0.4 Å from site 1, with like sites only 2.33 Å apart, 11 neighbours at 2.39–2.85 Å and the next at 3.20", "energy_from_the_grain_eV": -0.812, "dft_version": "0.2.0", "k_mesh": [5, 4, 2], "energy_eV": -489029.2111457988, "stress_GPa": [[-2.2138, -0.1078, 0.004], [-0.1078, -3.5844, -0.2362], [0.004, -0.2362, -4.2149]], "total_site_moment_bohr_magnetons": 180.03, "start_made_by": "relaxation in the learned potential PET-OMat", "start_angstrom": {"symbols": ["Co", "Co", "Co", "Co", "Co", "Co", "Co", "Co", "Co", "Co", "Co", "Co", "Co", "Co", "Co", "Co", "Co", "Co", "Co", "Co", "Co", "Co", "Co", "Co", "Co", "Co", "Co", "Co", "Co", "Co", "Co", "Co", "Co", "Co", "Co", "Co", "Co", "Co", "Co", "Co", "Co", "Co", "Co", "Co", "Co", "Co", "Co", "Co", "Co", "Co", "Co", "Co", "Co", "Co", "Co", "Co", "Co", "Co", "Co", "Co", "Co", "Co", "Co", "K", "Co", "Co", "Co", "Co", "Co", "Co", "Co", "Co", "Co", "Co", "Co", "Co", "Co", "Co", "Co", "Co", "Co", "Co", "Co", "Co", "Co", "Co", "Co", "Co", "Co", "Co", "Co", "Co", "Co", "Co", "Co", "Co"], "cell": [[7.4136, 0.0, 0.0], [-1.2356, 7.573413, 0.0], [-1.215007, 3.408036, 18.323157]], "positions": [[-0.067155, 6.666815, 14.480577], [2.403209, 10.203884, 14.247664], [1.168608, 8.504612, 15.610988], [-0.068324, 4.407201, 15.415417], [2.404634, 10.311595, 16.713722], [1.168206, 6.219196, 16.544057], [-0.069777, 4.544869, 17.850472], [-0.069365, 8.033676, 17.657534], [2.378048, 2.951098, 0.649238], [2.384435, 6.437763, 0.460709], [1.146045, 4.765413, 1.761792], [-0.0877, 0.692761, 1.608605], [2.38375, 6.572321, 2.897577], [1.16695, 2.493053, 2.739376], [-0.084368, 0.781292, 4.083703], [2.354537, 4.380684, 3.816], [3.641872, 8.37161, 13.219844], [1.164239, 4.846442, 13.308186], [-0.07357, 2.978074, 12.074498], [-0.074598, 6.568819, 12.071263], [1.150177, 4.827671, 10.872436], [1.144068, 8.345401, 10.893625], [2.392188, 6.655931, 9.669857], [1.156907, 2.606362, 9.904439], [1.157007, 8.416752, 8.452308], [-0.084419, 4.379778, 8.731982], [1.179695, 2.692101, 7.470701], [1.115768, 6.171758, 7.564557], [2.327267, 4.546119, 6.381438], [2.397024, 7.750699, 6.385276], [1.136335, 6.136619, 5.032154], [1.031407, 2.656621, 5.12424], [2.404196, 6.665127, 14.480789], [4.876047, 10.203193, 14.246818], [3.638558, 8.504088, 15.611697], [2.402277, 4.405469, 15.414314], [4.874971, 10.310097, 16.711542], [3.63972, 6.218275, 16.5439], [2.405039, 4.54444, 17.847364], [2.404463, 8.032267, 17.661618], [4.862214, 2.949047, 0.648672], [4.857667, 6.439432, 0.462905], [3.622135, 4.757953, 1.776799], [2.38394, 0.672952, 1.585674], [4.867454, 6.570578, 2.895857], [3.621179, 2.490089, 2.638109], [2.310492, 0.692701, 3.996432], [4.891761, 4.384497, 3.818734], [-1.300694, 8.373675, 13.211283], [3.63738, 4.84693, 13.310026], [2.390887, 2.988008, 12.094026], [2.395065, 6.567896, 12.071844], [3.632447, 4.844603, 10.880182], [3.631125, 8.349801, 10.902436], [4.867158, 6.656055, 9.667606], [3.629867, 2.60837, 9.990256], [3.629424, 8.415299, 8.452496], [2.368727, 4.435645, 8.788548], [3.631949, 2.770623, 7.747409], [3.652798, 6.158667, 7.57154], [4.935396, 4.539184, 6.377939], [4.838245, 8.033277, 6.269863], [3.632904, 6.072668, 5.042921], [3.622987, 2.446747, 5.348696], [4.877106, 6.665732, 14.481738], [-0.070062, 10.203122, 14.246809], [-1.302891, 8.504395, 15.607271], [4.87489, 4.406663, 15.415868], [-0.067641, 10.31141, 16.713602], [-1.302714, 6.220241, 16.55008], [4.879177, 4.542715, 17.851986], [4.876359, 8.032687, 17.65614], [-0.087213, 2.950329, 0.669251], [-0.092039, 6.442839, 0.459769], [6.093606, 4.754723, 1.757696], [4.855412, 0.670523, 1.590907], [-0.093693, 6.57486, 2.890209], [6.067406, 2.485293, 2.745087], [4.930429, 0.665195, 4.015717], [-0.091218, 4.370374, 3.836025], [1.171289, 8.373577, 13.215874], [6.110037, 4.846255, 13.309462], [4.875509, 2.988583, 12.095785], [4.873945, 6.568523, 12.073009], [6.109396, 4.826479, 10.874971], [-1.311709, 8.352772, 10.884259], [-0.084554, 6.629724, 9.661913], [6.100738, 2.602296, 9.905657], [-1.312435, 8.436984, 8.452443], [4.898683, 4.436075, 8.78514], [6.081125, 2.68148, 7.468163], [6.11169, 6.225551, 7.525155], [-0.087452, 4.459233, 6.301516], [-0.062098, 8.053534, 6.26981], [6.101183, 6.177282, 5.051661], [6.211608, 2.646881, 5.124772]]}, "relaxed_by_dft_angstrom": {"symbols": ["Co", "Co", "Co", "Co", "Co", "Co", "Co", "Co", "Co", "Co", "Co", "Co", "Co", "Co", "Co", "Co", "Co", "Co", "Co", "Co", "Co", "Co", "Co", "Co", "Co", "Co", "Co", "Co", "Co", "Co", "Co", "Co", "Co", "Co", "Co", "Co", "Co", "Co", "Co", "Co", "Co", "Co", "Co", "Co", "Co", "Co", "Co", "Co", "Co", "Co", "Co", "Co", "Co", "Co", "Co", "Co", "Co", "Co", "Co", "Co", "Co", "Co", "Co", "K", "Co", "Co", "Co", "Co", "Co", "Co", "Co", "Co", "Co", "Co", "Co", "Co", "Co", "Co", "Co", "Co", "Co", "Co", "Co", "Co", "Co", "Co", "Co", "Co", "Co", "Co", "Co", "Co", "Co", "Co", "Co", "Co"], "cell": [[7.4136, 0.0, 0.0], [-1.2356, 7.573413, 0.0], [-1.215007, 3.408036, 18.323157]], "positions": [[-0.065859, 6.668695, 14.485338], [2.40283, 10.203975, 14.239438], [1.167631, 8.500414, 15.606105], [-0.068219, 4.40575, 15.411068], [2.404043, 10.296237, 16.721059], [1.16752, 6.212689, 16.540896], [-0.070127, 4.529664, 17.855937], [-0.067654, 8.029692, 17.648578], [2.375833, 2.93032, 0.657147], [2.380088, 6.43153, 0.446633], [1.148822, 4.741772, 1.76848], [-0.093308, 0.691216, 1.60688], [2.387052, 6.532797, 2.899049], [1.160896, 2.481992, 2.731901], [-0.073948, 0.770016, 4.077215], [2.365485, 4.338541, 3.815353], [3.643542, 8.37313, 13.214818], [1.163229, 4.852097, 13.310656], [-0.072909, 2.981709, 12.084083], [-0.076994, 6.584569, 12.081544], [1.147331, 4.836866, 10.885848], [1.133486, 8.349251, 10.880327], [2.395002, 6.676771, 9.667432], [1.154103, 2.621588, 9.922518], [1.173133, 8.451163, 8.415233], [-0.090454, 4.386421, 8.744197], [1.171626, 2.719258, 7.469029], [1.063598, 6.183881, 7.604899], [2.319391, 4.607513, 6.386382], [2.401295, 7.576827, 6.357315], [1.096683, 6.152097, 4.986714], [1.040928, 2.687791, 5.124785], [2.403783, 6.659509, 14.48531], [4.874781, 10.201436, 14.244343], [3.63698, 8.500937, 15.605597], [2.402904, 4.402096, 15.404207], [4.874738, 10.307978, 16.703912], [3.637442, 6.215623, 16.536953], [2.405629, 4.537644, 17.840456], [2.403865, 8.021646, 17.653755], [4.864079, 2.923037, 0.656588], [4.861438, 6.438208, 0.449082], [3.622007, 4.747106, 1.756766], [2.387371, 0.655777, 1.582211], [4.879397, 6.538364, 2.891063], [3.620548, 2.488986, 2.646183], [2.321325, 0.691742, 3.983433], [4.882172, 4.343573, 3.814198], [-1.301496, 8.374666, 13.220658], [3.637839, 4.848361, 13.3092], [2.391313, 3.001771, 12.1006], [2.392342, 6.579305, 12.068368], [3.632584, 4.85725, 10.877901], [3.63099, 8.353795, 10.893097], [4.865732, 6.683756, 9.667958], [3.625746, 2.612368, 10.023948], [3.619784, 8.450627, 8.4148], [2.351287, 4.456238, 8.822001], [3.636108, 2.889663, 7.78866], [3.685352, 6.161567, 7.627115], [4.950113, 4.551488, 6.374376], [4.861642, 8.035354, 6.257737], [3.657016, 6.060065, 5.002569], [3.627972, 2.37495, 5.454804], [4.874134, 6.664046, 14.484365], [-0.070466, 10.20117, 14.245071], [-1.303863, 8.497133, 15.614054], [4.871447, 4.404707, 15.407006], [-0.067689, 10.307423, 16.709877], [-1.303832, 6.208638, 16.547561], [4.87574, 4.532334, 17.846551], [4.871753, 8.030953, 17.642904], [-0.087747, 2.947447, 0.642544], [-0.094526, 6.430187, 0.449839], [6.093846, 4.727662, 1.759397], [4.851761, 0.651467, 1.584256], [-0.102077, 6.566165, 2.856327], [6.063495, 2.470639, 2.743169], [4.933643, 0.657437, 4.000636], [-0.096679, 4.372848, 3.832384], [1.17275, 8.378465, 13.208747], [6.113031, 4.850217, 13.315162], [4.876729, 3.000606, 12.103055], [4.878311, 6.577618, 12.07463], [6.110413, 4.833578, 10.895486], [-1.313717, 8.370032, 10.900181], [-0.088307, 6.645594, 9.669531], [6.096374, 2.613319, 9.924113], [-1.307033, 8.456533, 8.461782], [4.920625, 4.455968, 8.821031], [6.108177, 2.689205, 7.459339], [6.11286, 6.251648, 7.521054], [-0.089001, 4.479439, 6.311076], [-0.087895, 8.076683, 6.261161], [6.097818, 6.194613, 5.031566], [6.227816, 2.656082, 5.121714]]}}, {"cell": "(10-13) twin boundary with one K", "site": "in place of one Co, 0.4 Å from site 1, with like sites only 2.33 Å apart, 11 neighbours at 2.38–2.86 Å and the next at 3.20", "energy_from_the_grain_eV": -0.769, "dft_version": "0.2.0", "k_mesh": [5, 4, 2], "energy_eV": -489029.15316791355, "stress_GPa": [[-2.113, -0.1217, -0.002], [-0.1217, -3.5578, 1.2756], [-0.002, 1.2756, -4.4614]], "total_site_moment_bohr_magnetons": 180.06, "start_made_by": "relaxation in the learned potential PET-OMat", "start_angstrom": {"symbols": ["Co", "Co", "Co", "Co", "Co", "Co", "Co", "Co", "Co", "Co", "Co", "Co", "Co", "Co", "Co", "Co", "Co", "Co", "Co", "Co", "Co", "Co", "Co", "Co", "Co", "Co", "Co", "Co", "Co", "Co", "Co", "Co", "Co", "Co", "Co", "Co", "Co", "Co", "Co", "Co", "Co", "Co", "Co", "Co", "Co", "Co", "Co", "Co", "Co", "Co", "Co", "Co", "Co", "Co", "Co", "Co", "Co", "Co", "Co", "Co", "Co", "Co", "Co", "Co", "Co", "Co", "Co", "Co", "Co", "Co", "Co", "Co", "Co", "Co", "Co", "Co", "Co", "Co", "Co", "Co", "Co", "Co", "Co", "Co", "Co", "Co", "Co", "Co", "Co", "Co", "K", "Co", "Co", "Co", "Co", "Co"], "cell": [[7.4136, 0.0, 0.0], [-1.2356, 7.573413, 0.0], [-1.215007, 3.408036, 18.323157]], "positions": [[-0.064618, 6.660569, 14.492708], [2.400411, 10.197964, 14.259243], [1.168967, 8.505985, 15.618379], [-0.067617, 4.408566, 15.428293], [2.404097, 10.320692, 16.724911], [1.168995, 6.228587, 16.562242], [-0.063507, 4.558548, 17.865941], [-0.064009, 8.050713, 17.669635], [2.385333, 2.969168, 0.67512], [2.382478, 6.465764, 0.47394], [1.158124, 4.791837, 1.773265], [-0.081197, 0.698946, 1.613334], [2.380604, 6.608285, 2.915257], [1.15029, 2.506203, 2.73753], [-0.082442, 0.806471, 4.110962], [2.378591, 4.337396, 3.864487], [3.6428, 8.358868, 13.239885], [1.16695, 4.833733, 13.322185], [-0.068652, 2.966612, 12.105187], [-0.068403, 6.548164, 12.083734], [1.161218, 4.789821, 10.889896], [1.152555, 8.340694, 10.901007], [2.383833, 6.59694, 9.685655], [1.13221, 2.577459, 9.891146], [1.15766, 8.385757, 8.482846], [-0.042667, 4.428349, 8.785787], [1.277172, 2.676838, 7.498063], [1.162046, 6.195799, 7.519413], [2.383132, 4.4577, 6.295415], [2.41014, 8.052715, 6.305313], [1.16503, 6.201354, 5.046492], [1.130265, 2.646042, 5.156949], [2.403463, 6.660993, 14.493625], [4.874762, 10.198043, 14.263669], [3.63919, 8.507411, 15.624497], [2.403043, 4.408973, 15.428428], [4.875829, 10.320815, 16.72737], [3.639634, 6.227288, 16.558304], [2.404387, 4.558772, 17.865508], [2.401671, 8.050894, 17.671501], [4.846124, 2.977425, 0.659223], [4.853154, 6.463245, 0.475273], [3.611418, 4.793235, 1.77645], [2.387646, 0.706473, 1.625227], [4.85716, 6.623726, 2.909505], [3.620177, 2.509229, 2.739485], [2.387339, 0.82823, 4.115465], [4.838153, 4.380385, 3.813973], [-1.300661, 8.358277, 13.234722], [3.635359, 4.834479, 13.321791], [2.397599, 2.961695, 12.07919], [2.393593, 6.547784, 12.08437], [3.626072, 4.802354, 10.884819], [3.623686, 8.326743, 10.925099], [4.858623, 6.602127, 9.680716], [3.645898, 2.585759, 9.898646], [3.540546, 8.287947, 8.557499], [2.387727, 4.409692, 8.759863], [3.515102, 2.689714, 7.504043], [3.614084, 6.151901, 7.536628], [4.796865, 4.540399, 6.214697], [4.865979, 7.768985, 6.18756], [3.585764, 6.150107, 5.007518], [3.639735, 2.654648, 5.157532], [4.87635, 6.658617, 14.49539], [-0.065438, 10.197072, 14.258017], [-1.302305, 8.507183, 15.622265], [4.874281, 4.407243, 15.429328], [-0.066145, 10.319498, 16.72228], [-1.301734, 6.226639, 16.557935], [4.876041, 4.561824, 17.868312], [4.876121, 8.047671, 17.670974], [-0.075778, 2.977285, 0.65767], [-0.08254, 6.463833, 0.473607], [6.094462, 4.804262, 1.767595], [4.849643, 0.697905, 1.617606], [-0.079567, 6.625169, 2.910999], [6.093503, 2.500205, 2.660836], [4.855729, 0.808826, 4.110999], [-0.059499, 4.382523, 3.817363], [1.17102, 8.363001, 13.222016], [6.108646, 4.833618, 13.320133], [4.862113, 2.969516, 12.105764], [4.866888, 6.547639, 12.086782], [6.101781, 4.813119, 10.877052], [-1.318677, 8.322071, 10.916445], [-0.069864, 6.595924, 9.680532], [6.099509, 2.599147, 10.037409], [-1.228991, 8.257142, 8.536834], [4.834692, 4.425813, 8.790026], [6.104468, 2.485036, 7.310143], [6.103768, 6.087737, 7.525637], [-0.00761, 4.536802, 6.219748], [-0.106338, 8.031834, 6.302682], [6.117907, 6.137818, 5.001167], [6.093409, 2.718713, 4.900312]]}, "relaxed_by_dft_angstrom": {"symbols": ["Co", "Co", "Co", "Co", "Co", "Co", "Co", "Co", "Co", "Co", "Co", "Co", "Co", "Co", "Co", "Co", "Co", "Co", "Co", "Co", "Co", "Co", "Co", "Co", "Co", "Co", "Co", "Co", "Co", "Co", "Co", "Co", "Co", "Co", "Co", "Co", "Co", "Co", "Co", "Co", "Co", "Co", "Co", "Co", "Co", "Co", "Co", "Co", "Co", "Co", "Co", "Co", "Co", "Co", "Co", "Co", "Co", "Co", "Co", "Co", "Co", "Co", "Co", "Co", "Co", "Co", "Co", "Co", "Co", "Co", "Co", "Co", "Co", "Co", "Co", "Co", "Co", "Co", "Co", "Co", "Co", "Co", "Co", "Co", "Co", "Co", "Co", "Co", "Co", "Co", "K", "Co", "Co", "Co", "Co", "Co"], "cell": [[7.4136, 0.0, 0.0], [-1.2356, 7.573413, 0.0], [-1.215007, 3.408036, 18.323157]], "positions": [[-0.055657, 6.658474, 14.489864], [2.407662, 10.194981, 14.267888], [1.171319, 8.513361, 15.599539], [-0.065351, 4.410104, 15.436481], [2.407851, 10.327364, 16.717141], [1.17125, 6.230626, 16.57077], [-0.062793, 4.56822, 17.860262], [-0.058829, 8.058433, 17.664238], [2.386334, 2.976716, 0.671987], [2.384521, 6.483018, 0.469884], [1.162014, 4.812649, 1.749], [-0.07594, 0.701467, 1.62179], [2.378464, 6.63072, 2.905694], [1.146239, 2.510913, 2.733686], [-0.091398, 0.850853, 4.146776], [2.374531, 4.338542, 3.85225], [3.657397, 8.343559, 13.256396], [1.167124, 4.822885, 13.324678], [-0.06771, 2.943544, 12.103465], [-0.073144, 6.538484, 12.083679], [1.161757, 4.745481, 10.901023], [1.112546, 8.329834, 10.88222], [2.372989, 6.579797, 9.716108], [1.10228, 2.562407, 9.889281], [1.17887, 8.378328, 8.484838], [-0.068609, 4.386855, 8.78141], [1.291178, 2.678681, 7.501094], [1.154829, 6.214487, 7.54067], [2.379911, 4.481902, 6.293058], [2.383843, 8.078, 6.312797], [1.166542, 6.223213, 5.054959], [1.158042, 2.663416, 5.165558], [2.408797, 6.658013, 14.494247], [4.88002, 10.195669, 14.269187], [3.642687, 8.509906, 15.624196], [2.405261, 4.411353, 15.434763], [4.878187, 10.325482, 16.725944], [3.644083, 6.230915, 16.558808], [2.409243, 4.571034, 17.857888], [2.401543, 8.058718, 17.669575], [4.842712, 3.001099, 0.651656], [4.853753, 6.472407, 0.47773], [3.609082, 4.814817, 1.758759], [2.389441, 0.728291, 1.617898], [4.859733, 6.64948, 2.908719], [3.624649, 2.519289, 2.733999], [2.389616, 0.851937, 4.11087], [4.820781, 4.396748, 3.785564], [-1.285972, 8.343795, 13.249304], [3.637079, 4.821088, 13.323534], [2.397643, 2.949629, 12.095211], [2.382958, 6.528551, 12.093321], [3.619054, 4.771305, 10.889935], [3.597913, 8.31123, 10.943462], [4.853149, 6.556478, 9.68968], [3.635682, 2.572041, 9.907902], [3.55342, 8.28771, 8.593419], [2.372574, 4.411065, 8.759466], [3.530992, 2.72158, 7.509361], [3.574695, 6.182894, 7.57973], [4.787975, 4.596342, 6.220433], [4.86899, 7.585562, 6.172174], [3.534354, 6.151648, 4.964059], [3.628574, 2.687889, 5.162578], [4.883394, 6.654898, 14.494045], [-0.061459, 10.194109, 14.263685], [-1.301641, 8.508438, 15.620078], [4.876085, 4.405647, 15.444041], [-0.06371, 10.326478, 16.714518], [-1.299944, 6.229427, 16.559032], [4.878342, 4.573233, 17.87686], [4.878614, 8.051356, 17.673575], [-0.069148, 3.000144, 0.64935], [-0.079014, 6.472206, 0.475748], [6.096283, 4.822087, 1.769592], [4.843713, 0.703035, 1.627808], [-0.078114, 6.655349, 2.908543], [6.094102, 2.501292, 2.634642], [4.868125, 0.849943, 4.145826], [-0.03167, 4.396325, 3.787876], [1.188215, 8.357353, 13.21308], [6.111873, 4.821826, 13.321534], [4.859433, 2.948504, 12.105948], [4.860321, 6.527534, 12.093592], [6.094879, 4.774263, 10.911085], [-1.354562, 8.309394, 10.932234], [-0.060972, 6.536376, 9.681499], [6.080527, 2.580866, 10.013982], [-1.200752, 8.238263, 8.571304], [4.844204, 4.389964, 8.783622], [6.109904, 2.376983, 7.195298], [6.12011, 6.091416, 7.556462], [0.002185, 4.547122, 6.232521], [-0.08065, 8.035987, 6.311094], [6.153332, 6.131962, 4.942442], [6.096018, 2.847914, 4.857505]]}}, {"cell": "clean Σ7(0001) twist boundary", "dft_version": "0.2.0", "k_mesh": [5, 5, 2], "energy_eV": -431046.17620130535, "stress_GPa": [[-1.3442, -0.006, 0.0108], [-0.006, -1.329, -0.0313], [0.0108, -0.0313, -3.2466]], "total_site_moment_bohr_magnetons": 160.09, "start_made_by": "relaxation in the learned potential PET-OMat", "start_angstrom": {"symbols": ["Co", "Co", "Co", "Co", "Co", "Co", "Co", "Co", "Co", "Co", "Co", "Co", "Co", "Co", "Co", "Co", "Co", "Co", "Co", "Co", "Co", "Co", "Co", "Co", "Co", "Co", "Co", "Co", "Co", "Co", "Co", "Co", "Co", "Co", "Co", "Co", "Co", "Co", "Co", "Co", "Co", "Co", "Co", "Co", "Co", "Co", "Co", "Co", "Co", "Co", "Co", "Co", "Co", "Co", "Co", "Co", "Co", "Co", "Co", "Co", "Co", "Co", "Co", "Co", "Co", "Co", "Co", "Co", "Co", "Co", "Co", "Co", "Co", "Co", "Co", "Co", "Co", "Co", "Co", "Co", "Co", "Co", "Co", "Co"], "cell": [[6.178, 2.140122, 0.0], [1.2356, 6.420366, 0.0], [1.2356, -3.56687, 24.167073]], "positions": [[3.109958, 3.232717, 21.205928], [8.099019, 4.728176, 19.216501], [3.102737, -1.06841, 21.168282], [1.842533, -1.735277, 19.167559], [4.30839, 1.082923, 21.205928], [3.066512, 0.329176, 19.167559], [5.570951, 3.195693, 21.205928], [4.329766, 2.503778, 19.193029], [5.565366, -1.063092, 21.180393], [5.607125, 4.547676, 19.216501], [6.792076, 1.072266, 21.168282], [5.461155, 0.375604, 19.216501], [8.036886, 3.227232, 21.168282], [6.844653, 2.497068, 19.167559], [0.62075, 0.366037, 1.018913], [8.038783, 4.641519, 23.182431], [1.853599, 2.504658, 1.017459], [1.856845, -1.771724, 23.183884], [3.093213, 4.64079, 1.018913], [3.09092, 0.359794, 23.183884], [4.332936, 6.784751, 1.018913], [4.329766, 2.503778, 23.198662], [4.329766, 2.503778, 1.002681], [4.326596, -1.777195, 23.182431], [5.568612, 4.647761, 1.017459], [5.56632, 0.366766, 23.182431], [6.802687, 6.77928, 1.017459], [6.805933, 2.502897, 23.183884], [0.560513, 0.27938, 4.984842], [5.549575, 1.774838, 2.995415], [1.814879, 2.510487, 5.033784], [0.622646, 1.780323, 3.033061], [3.198378, 4.631952, 4.984842], [1.867456, 3.935289, 3.033061], [3.052408, 0.459879, 4.984842], [3.094166, 6.070648, 3.02095], [4.329766, 2.503778, 5.008314], [3.088582, 1.811862, 2.995415], [5.593021, 4.678379, 5.033784], [4.351142, 3.924633, 2.995415], [6.816999, 6.742833, 5.033784], [5.556796, 6.075965, 3.033061], [1.35106, -1.677017, 15.078952], [6.196111, 0.234161, 17.068379], [4.862754, 3.838095, 15.116598], [3.460077, 3.582513, 17.117321], [7.140845, 2.893567, 15.078952], [5.698824, 2.717583, 17.117321], [3.261794, -0.125582, 15.078952], [1.858566, -0.349718, 17.091851], [6.800966, 5.357274, 15.104486], [4.126539, -1.165478, 17.068379], [2.90772, 2.2982, 15.116598], [7.609048, 4.162406, 17.068379], [5.218825, 1.375039, 15.116598], [3.830398, 1.211237, 17.117321], [2.564355, 4.742569, 11.098894], [6.095178, 0.264987, 13.102449], [4.855951, 3.824851, 11.100347], [3.448776, 3.620003, 13.100996], [7.151322, 2.913273, 11.098894], [5.736941, 2.708625, 13.100996], [3.273622, -0.144509, 11.098894], [1.858566, -0.349718, 13.086218], [6.800966, 5.357274, 11.115126], [5.38591, 5.152064, 13.102449], [2.922591, 2.298931, 11.100347], [1.508211, 2.094282, 13.102449], [5.210756, 1.387552, 11.100347], [3.803581, 1.182705, 13.100996], [2.463421, 4.773394, 7.132964], [7.308473, 6.684573, 9.122391], [4.829134, 3.796319, 7.084023], [3.440708, 3.632517, 9.084745], [1.050484, 0.84515, 7.132964], [5.751812, 2.709356, 9.084745], [4.532993, 6.173033, 7.132964], [1.858566, -0.349718, 9.096857], [6.800966, 5.357274, 7.109492], [5.397738, 5.133138, 9.122391], [2.960709, 2.289972, 7.084023], [1.518688, 2.113989, 9.122391], [5.199456, 1.425042, 7.084023], [3.796779, 1.169461, 9.084745]]}, "relaxed_by_dft_angstrom": {"symbols": ["Co", "Co", "Co", "Co", "Co", "Co", "Co", "Co", "Co", "Co", "Co", "Co", "Co", "Co", "Co", "Co", "Co", "Co", "Co", "Co", "Co", "Co", "Co", "Co", "Co", "Co", "Co", "Co", "Co", "Co", "Co", "Co", "Co", "Co", "Co", "Co", "Co", "Co", "Co", "Co", "Co", "Co", "Co", "Co", "Co", "Co", "Co", "Co", "Co", "Co", "Co", "Co", "Co", "Co", "Co", "Co", "Co", "Co", "Co", "Co", "Co", "Co", "Co", "Co", "Co", "Co", "Co", "Co", "Co", "Co", "Co", "Co", "Co", "Co", "Co", "Co", "Co", "Co", "Co", "Co", "Co", "Co", "Co", "Co"], "cell": [[6.178, 2.140122, 0.0], [1.2356, 6.420366, 0.0], [1.2356, -3.56687, 24.167073]], "positions": [[3.113488, 3.237392, 21.178122], [8.104955, 4.732617, 19.207993], [3.109112, -1.064983, 21.14821], [1.845696, -1.74068, 19.164713], [4.302576, 1.083643, 21.178122], [3.06961, 0.334617, 19.164713], [5.573234, 3.190298, 21.178122], [4.329766, 2.503778, 19.206269], [5.565366, -1.063092, 21.175832], [5.608003, 4.540315, 19.207993], [6.791856, 1.065032, 21.14821], [5.454341, 0.378523, 19.207993], [8.030731, 3.231041, 21.14821], [6.838393, 2.497031, 19.164713], [0.619379, 0.366729, 1.002921], [8.040153, 4.640826, 23.198422], [1.853692, 2.502887, 0.995248], [1.855358, -1.77269, 23.206095], [3.093298, 4.639257, 1.002921], [3.0925, 0.358989, 23.206095], [4.334221, 6.785591, 1.002921], [4.329766, 2.503778, 23.218346], [4.329766, 2.503778, 0.982997], [4.325311, -1.778036, 23.198422], [5.567032, 4.648567, 0.995248], [5.566234, 0.368299, 23.198422], [6.804175, 6.780246, 0.995248], [6.805841, 2.504668, 23.206095], [0.554578, 0.274939, 4.99335], [5.546044, 1.770163, 3.023222], [1.821139, 2.510525, 5.03663], [0.628802, 1.776515, 3.053133], [3.205192, 4.629032, 4.99335], [1.867677, 3.942524, 3.053133], [3.051529, 0.467241, 4.99335], [3.094166, 6.070648, 3.025511], [4.329766, 2.503778, 4.995074], [3.086298, 1.817257, 3.023222], [5.589923, 4.672939, 5.03663], [4.356956, 3.923913, 3.023222], [6.813837, 6.748235, 5.03663], [5.55042, 6.072539, 3.053133], [1.356725, -1.678507, 15.106758], [6.203522, 0.234343, 17.076887], [4.869883, 3.839346, 15.13667], [3.459219, 3.588715, 17.120167], [7.136722, 2.889405, 15.106758], [5.704623, 2.715225, 17.120167], [3.260251, -0.119931, 15.106758], [1.858566, -0.349718, 17.078611], [6.800966, 5.357274, 15.109048], [4.122676, -1.15915, 17.076887], [2.903072, 2.303748, 15.13667], [7.6055, 4.155896, 17.076887], [5.216344, 1.368239, 15.13667], [3.825457, 1.207394, 17.120167], [2.563706, 4.741177, 11.114885], [6.095826, 0.266379, 13.086458], [4.854928, 3.8263, 11.122559], [3.44701, 3.619842, 13.078785], [7.15044, 2.914531, 11.114885], [5.737685, 2.710235, 13.078785], [3.275152, -0.144374, 11.114885], [1.858566, -0.349718, 13.066533], [6.800966, 5.357274, 11.13481], [5.384381, 5.15193, 13.086458], [2.921848, 2.29732, 11.122559], [1.509092, 2.093025, 13.086458], [5.212523, 1.387713, 11.122559], [3.804604, 1.181256, 13.078785], [2.45601, 4.773212, 7.124457], [7.302807, 6.686062, 9.094585], [4.834076, 3.800162, 7.081176], [3.443188, 3.639317, 9.064674], [1.054032, 0.851659, 7.124457], [5.756461, 2.703808, 9.064674], [4.536856, 6.166706, 7.124457], [1.858566, -0.349718, 9.092295], [6.800966, 5.357274, 7.122733], [5.399281, 5.127486, 9.094585], [2.95491, 2.292331, 7.081176], [1.52281, 2.118151, 9.094585], [5.200313, 1.418841, 7.081176], [3.78965, 1.168209, 9.064674]]}}, {"cell": "Σ7(0001) twist boundary with one K", "site": "in place of one Co, 0.4 Å from site 1, with like sites only 2.26 Å apart, 10 neighbours at 2.36–2.74 Å and the next at 3.16", "energy_from_the_grain_eV": -1.123, "dft_version": "0.2.0", "k_mesh": [5, 5, 2], "energy_eV": -427451.6094498158, "stress_GPa": [[-4.2698, 0.0001, 0.0095], [0.0001, -4.27, -0.0199], [0.0095, -0.0199, -6.1423]], "total_site_moment_bohr_magnetons": 156.89, "start_made_by": "relaxation in the learned potential PET-OMat", "start_angstrom": {"symbols": ["Co", "Co", "Co", "Co", "Co", "Co", "Co", "Co", "Co", "Co", "Co", "Co", "Co", "Co", "Co", "Co", "Co", "Co", "Co", "Co", "Co", "Co", "Co", "Co", "Co", "Co", "Co", "Co", "K", "Co", "Co", "Co", "Co", "Co", "Co", "Co", "Co", "Co", "Co", "Co", "Co", "Co", "Co", "Co", "Co", "Co", "Co", "Co", "Co", "Co", "Co", "Co", "Co", "Co", "Co", "Co", "Co", "Co", "Co", "Co", "Co", "Co", "Co", "Co", "Co", "Co", "Co", "Co", "Co", "Co", "Co", "Co", "Co", "Co", "Co", "Co", "Co", "Co", "Co", "Co", "Co", "Co", "Co", "Co"], "cell": [[6.178, 2.140122, 0.0], [1.2356, 6.420366, 0.0], [1.2356, -3.56687, 24.167073]], "positions": [[3.276504, 3.426429, 21.157584], [8.238613, 4.88848, 19.161662], [3.292223, -0.875611, 21.14739], [2.062661, -1.610019, 19.167326], [4.478527, 1.281481, 21.139656], [3.205424, 0.490646, 19.206085], [5.739371, 3.402044, 21.130727], [4.469148, 2.7056, 19.183411], [5.755533, -0.837067, 21.162904], [5.852304, 4.821489, 19.200421], [6.995494, 1.275419, 21.138461], [5.700752, 0.673887, 19.200421], [8.200362, 3.438859, 21.138461], [6.97351, 2.70834, 19.157858], [0.800402, 0.568951, 0.968473], [8.216533, 4.847269, 23.174603], [2.042287, 2.718241, 0.94416], [2.035524, -1.572376, 23.180822], [3.280721, 4.83698, 0.950379], [3.271603, 0.567059, 23.16565], [4.518763, 6.998602, 0.947621], [4.509147, 2.708469, 23.178295], [4.496091, 2.706741, 0.946687], [4.509105, -1.57506, 23.159431], [5.730228, 4.852452, 0.941402], [5.74522, 0.572544, 23.159431], [6.98472, 6.977311, 0.941402], [6.97968, 2.710151, 23.166463], [0.795838, 0.563817, 5.142607], [5.686002, 1.959708, 2.909823], [2.066578, 2.855446, 5.012773], [0.808729, 2.05383, 2.902088], [3.395644, 4.752203, 5.018438], [2.059043, 4.193002, 3.007185], [3.419441, 0.622652, 5.016202], [3.326814, 6.243244, 2.886574], [4.369775, 2.654738, 4.996689], [3.216113, 1.993659, 3.01492], [5.626674, 4.94715, 5.010537], [4.547516, 4.090515, 3.01492], [6.943664, 6.842905, 5.010537], [5.737796, 6.271824, 2.982897], [1.173455, -1.870685, 15.155454], [5.963074, -0.044812, 17.08566], [4.692999, 3.611382, 15.147721], [3.272119, 3.427959, 17.127471], [6.975651, 2.704219, 15.12637], [5.609326, 2.48486, 17.117797], [3.092445, -0.318544, 15.145923], [1.681426, -0.513027, 17.101713], [6.606553, 5.139725, 15.122676], [3.867874, -1.442063, 17.08566], [2.725014, 2.109514, 15.147721], [7.472819, 4.004316, 17.123462], [5.058296, 1.16269, 15.13819], [3.693374, 1.054199, 17.079995], [2.38065, 4.525337, 11.165272], [5.92436, 0.057095, 13.125395], [4.674724, 3.64293, 11.171493], [3.271208, 3.421594, 13.116681], [6.978891, 2.709638, 11.169291], [5.565361, 2.508062, 13.104236], [3.106932, -0.346908, 11.170349], [1.684226, -0.556338, 13.106763], [6.620633, 5.161034, 11.174042], [5.208988, 4.949162, 13.125395], [2.761132, 2.095445, 11.171493], [1.335357, 1.893527, 13.110456], [5.037049, 1.171192, 11.17657], [3.628113, 0.978574, 13.119175], [2.339804, 4.526377, 7.114066], [7.137144, 6.502614, 9.10767], [4.697585, 3.674924, 7.11973], [3.275454, 3.428556, 9.100847], [0.805322, 0.574768, 7.470706], [5.51661, 2.495937, 9.187074], [4.319936, 6.008409, 7.110098], [1.714856, -0.599457, 9.202587], [6.683834, 5.168738, 7.131847], [5.242011, 4.945407, 9.10767], [2.773264, 2.069987, 7.11973], [1.360626, 1.947033, 9.17934], [4.997865, 1.215708, 7.115762], [3.606512, 0.95195, 9.115404]]}, "relaxed_by_dft_angstrom": {"symbols": ["Co", "Co", "Co", "Co", "Co", "Co", "Co", "Co", "Co", "Co", "Co", "Co", "Co", "Co", "Co", "Co", "Co", "Co", "Co", "Co", "Co", "Co", "Co", "Co", "Co", "Co", "Co", "Co", "K", "Co", "Co", "Co", "Co", "Co", "Co", "Co", "Co", "Co", "Co", "Co", "Co", "Co", "Co", "Co", "Co", "Co", "Co", "Co", "Co", "Co", "Co", "Co", "Co", "Co", "Co", "Co", "Co", "Co", "Co", "Co", "Co", "Co", "Co", "Co", "Co", "Co", "Co", "Co", "Co", "Co", "Co", "Co", "Co", "Co", "Co", "Co", "Co", "Co", "Co", "Co", "Co", "Co", "Co", "Co"], "cell": [[6.178, 2.140122, 0.0], [1.2356, 6.420366, 0.0], [1.2356, -3.56687, 24.167073]], "positions": [[3.271353, 3.420441, 21.168168], [8.243368, 4.886186, 19.147923], [3.284913, -0.875445, 21.16657], [2.054493, -1.616718, 19.14729], [4.487077, 1.27583, 21.167164], [3.199517, 0.472236, 19.197864], [5.728361, 3.400125, 21.151367], [4.459445, 2.713388, 19.149285], [5.749024, -0.841146, 21.166711], [5.861213, 4.831137, 19.19712], [7.002667, 1.277909, 21.151217], [5.696282, 0.677909, 19.198612], [8.203738, 3.442766, 21.1512], [6.978818, 2.707312, 19.17589], [0.800639, 0.56623, 1.001974], [8.21435, 4.842949, 23.163342], [2.044251, 2.71139, 0.959544], [2.033077, -1.572155, 23.16358], [3.271861, 4.836918, 0.958988], [3.269079, 0.565304, 23.123013], [4.523793, 7.004474, 0.961747], [4.510119, 2.708318, 23.162914], [4.498656, 2.711195, 0.959696], [4.50923, -1.575399, 23.123013], [5.719208, 4.851735, 0.962355], [5.7431, 0.568853, 23.123126], [6.985494, 6.963468, 0.962553], [6.978317, 2.706154, 23.144359], [0.800362, 0.566513, 5.158781], [5.672283, 1.958637, 2.874426], [2.060073, 2.85287, 5.027289], [0.80561, 2.072034, 2.874821], [3.386228, 4.753908, 5.027725], [2.071049, 4.21543, 2.997575], [3.41423, 0.605373, 5.013017], [3.337148, 6.229618, 2.875101], [4.369074, 2.655319, 5.028915], [3.182726, 1.981768, 2.997156], [5.63907, 4.95141, 5.013902], [4.56093, 4.061429, 2.997696], [6.940996, 6.844587, 5.014269], [5.742987, 6.273648, 2.95613], [1.172039, -1.860422, 15.142558], [5.952686, -0.049449, 17.084661], [4.691545, 3.605901, 15.142746], [3.273902, 3.422922, 17.107419], [6.980684, 2.710123, 15.116234], [5.613215, 2.49411, 17.126501], [3.098061, -0.320419, 15.126909], [1.672805, -0.506069, 17.124586], [6.605403, 5.143029, 15.127314], [3.869066, -1.439023, 17.08312], [2.723206, 2.104523, 15.142661], [7.476497, 4.001218, 17.125406], [5.062473, 1.168275, 15.127946], [3.706624, 1.05813, 17.084511], [2.378391, 4.524368, 11.159586], [5.924077, 0.057388, 13.138722], [4.676283, 3.648947, 11.158885], [3.274741, 3.423463, 13.130859], [6.981498, 2.710179, 11.155281], [5.563005, 2.511976, 13.109734], [3.104025, -0.33261, 11.171162], [1.683934, -0.559588, 13.110183], [6.612918, 5.15362, 11.170737], [5.212668, 4.95195, 13.138537], [2.769266, 2.097148, 11.15867], [1.341318, 1.896913, 13.110008], [5.049659, 1.169052, 11.170786], [3.629318, 0.980666, 13.138364], [2.348754, 4.530302, 7.118353], [7.142104, 6.518471, 9.122746], [4.695376, 3.670391, 7.117849], [3.27417, 3.423152, 9.085422], [0.803502, 0.570491, 7.521196], [5.499086, 2.498436, 9.209634], [4.32523, 6.010657, 7.111271], [1.727596, -0.607677, 9.210007], [6.684864, 5.18016, 7.11099], [5.256915, 4.947104, 9.122288], [2.778319, 2.068538, 7.117357], [1.360731, 1.959336, 9.209347], [4.989657, 1.218819, 7.1121], [3.603128, 0.944628, 9.122294]]}}], "run_times": ["r²SCAN lattice constants in the DFT code (2 atoms): 114 s on 16 vCPUs (AMD EPYC).", "r²SCAN equation of state in the DFT code (2 atoms): 35 s on 16 vCPUs (AMD EPYC).", "vibrations with the learned potential PET-OMat (96 atoms): 72 s on 16 vCPUs (AMD EPYC).", "search for sites, and vibrations, with the learned potential PET-OMat, 4 runs (80 to 96 atoms): 86 to 257 s each on 16 vCPUs (AMD EPYC).", "r²SCAN relaxation, 11 runs (80 to 96 atoms): 153 to 3,656 s each on 60 vCPUs (AMD EPYC, Intel Xeon).", "search for the boundary's structure with the learned potential PET-OMat, 3 runs (80 to 96 atoms): 78 to 117 s each on 16 vCPUs (Intel Xeon).", "r²SCAN relaxation (84 atoms): 2,105 s on 16 vCPUs (Intel Xeon)."]}